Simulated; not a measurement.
{"material": "Ni₂Si on GaAs(001)", "family": "semiconductors under one contact", "design": {"semiconductor": "GaAs", "face": "(001)", "contact": "Ni2Si"}, "name": "Ni₂Si on GaAs(001)", "semiconductor": "GaAs", "semiconductor_face": "(001)", "contact": "Ni2Si", "contact_structure": "Co₂Si type", "contact_space_group": "Pnma", "spin": "none, so any magnetic order is left out", "terminating_element": null, "segregated_element": null, "method": "Periodic cells of alternating semiconductor and contact, each with two interfaces and its own orientation of the contact, which takes the strain. The learned potential PET-MAD chose each cell's endings and arrangement. Our DFT code then relaxed all but the semiconductor's middle in r²SCAN (PAW, 480 eV). A barrier joins r²SCAN's Fermi level to the bulk's HSE06 band edges through the electrostatic potential in that middle, with spin–orbit coupling in the valence edge. It and the interface energy are means of the cell's two interfaces. The interface energy is against the bulk semiconductor and the strained contact, whose strain energy is the learned potential's, at the chemical potentials given, which are in the middle of any range that is left free, and against the pure element for any added atoms. That with no reservoir has each cell at the potentials that favour it least, of those that the two crystals allow. A relaxation has settled once its forces are under 0.12 eV/Å and the next step promises under 0.03 eV, or once they are under 0.35 eV/Å and two steps have gained under 0.03 eV.", "check_against_measurements": {"summary": "The calculated electron barriers were compared with 84 published values, for cleanly laid metals and a few silicides on 16 semiconductors, and their difference between two semiconductors under one contact was 0.42 eV off (root mean square), or 0.38 eV without two partly finished cases. Diamond, SiC, GaN and ZnO were then set aside, as their barriers had been 0.6 to 1.2 eV off in separate checks of changing the contact, and on the other eleven it was 0.30 eV off, against 0.58 eV for predicting none, with barriers that were 0.16 eV too low on average, and nearly 0.4 eV on ZnS, ZnTe and CdTe. The difference between two contacts on one III–V crystal was worse than predicting none, and so was that between two nitrides or other such compounds on Si or Ge. On Ge, counting a later comparison, six of the seven contacts that were calculated under 0.35 eV measure 0.49 to 0.60. The ordered alloys, InAs, GaSb, AlSb, AlP, BP, BAs, BeTe, CdSe, the polar faces of CdS, compound contacts on any of these but Si and Ge, hole barriers, interface energies and the effect of changing the face are unchecked.", "properties": {"electron barrier": {"bar": "missed, with an error in a change of 0.42 eV, against a bar of 0.40 and 1.50 for predicting no change, once two partly finished cases are counted", "least_change_taken_as_resolved": "0.45 eV"}}, "failed": {"a barrier's change between two contacts on one III–V crystal": "an error in a change of 0.22 eV, against a bar of 0.40 and 0.17 for predicting no change", "a barrier's change between two nitrides or other such compounds on Si or Ge": "an error in a change of 0.36 eV, against a bar of 0.40 and 0.26 for predicting no change"}}, "notes": ["arsenic's chemical potential is against its layers as r²SCAN relaxed them, which lie much further apart than in grey arsenic", "every interface is clean and at 0 K; the search lets the outer 3 to 4 Å of each crystal mix, which for a reactive metal can take up most or all of the contact, as that may be only 11 Å thick", "the search is short and can miss the lowest arrangement, and the barriers have no image lowering or band bending", "the k-mesh is shifted to leave out the zone's centre, so states at a band's very edge aren't sampled; a negative barrier means that the Fermi level lies in the band, and its size is rough", "VASP supplied the band edges' small steps from the k-mesh to the true extrema, and the spin–orbit shift"], "electron_barrier_eV": 0.7, "hole_barrier_eV": 0.52, "hse06_band_gap_eV": 1.23, "interface_energy_J_per_m2": 1.56, "interface_energy_with_no_reservoir_J_per_m2": 1.78, "values_are": "means over the cells", "cells_without_a_result": 0, "barrier_standard_error_eV": 0.07, "barrier_standard_error_is": "from the 0.14 eV by which such a contact's cells usually scatter", "chemical_potentials_against_the_elements_eV": {"Ga": -0.45, "As": -0.45, "Ni": -0.4, "Si": -0.79}, "cells": [{"contact_face": "(010)", "contact_strains_percent": [-0.6, -6.4], "area_angstrom2": 96.5, "formula": "As49Ga49Ni84Si42", "electron_barrier_eV": 0.75, "hole_barrier_eV": 0.47, "interface_energy_J_per_m2": 1.33, "rough_electron_barriers_at_the_semiconductors_upper_and_lower_faces_from_the_field_in_its_middle_eV": [0.68, 0.82], "k_mesh": [4, 2, 1], "largest_force_eV_per_angstrom": 0.046, "relaxation_settled": true, "thickest_mixed_layer_angstrom": 0.0, "contact_atoms": 126, "contact_atoms_over_3.6_angstrom_from_the_semiconductors": 91, "structure_from_the_learned_potential": {"lattice_angstrom": [[8.019, 0.0, 0.0], [0.0, 12.029, 0.0], [-1.923, -3.908, 37.39]], "species": ["Ni", "Ni", "Ni", "Ni", "Ni", "Ni", "Ni", "Si", "Ni", "Ni", "Si", "Si", "Si", "Ni", "Si", "Ni", "Si", "Ni", "Ni", "Ni", "Ni", "Ni", "Si", "Si", "Ni", "Si", "Si", "Si", "Si", "Ni", "Ni", "Ni", "Ni", "Ni", "Ni", "Ni", "As", "Ga", "Ga", "Ga", "Ga", "Ga", "Ga", "Ga", "As", "As", "As", "As", "As", "As", "Ga", "Ga", "Ga", "Ga", "Ga", "Ga", "As", "As", "As", "As", "As", "As", "Ga", "Ga", "Ga", "Ga", "Ga", "Ga", "As", "As", "As", "As", "As", "As", "Ga", "Ga", "Ga", "Ga", "Ga", "Ga", "As", "As", "As", "As", "As", "As", "Ga", "Ga", "Ga", "Ga", "Ga", "Ga", "As", "As", "As", "As", "As", "As", "Ga", "Ga", "Ga", "Ga", "Ga", "Ga", "As", "As", "As", "As", "As", "As", "Ga", "Ga", "Ga", "Ga", "Ga", "Ga", "As", "As", "As", "As", "As", "As", "Ga", "Ga", "Ga", "Ga", "Ga", "Ga", "As", "As", "As", "As", "As", "As", "Ni", "Ni", "Ni", "Ni", "Ni", "Ni", "Ni", "Si", "Si", "Si", "Ni", "Ni", "Si", "Si", "Si", "Ni", "Ni", "Ni", "Ni", "Si", "Si", "Ni", "Ni", "Si", "Si", "Si", "Si", "Ni", "Ni", "Ni", "Ni", "Ni", "Ni", "Ni", "Ni", "Ni", "Si", "Si", "Si", "Ni", "Ni", "Ni", "Ni", "Ni", "Ni", "Si", "Si", "Si", "Ni", "Ni", "Ni", "Ni", "Ni", "Ni", "Si", "Si", "Si", "Si", "Si", "Si", "Ni", "Ni", "Ni", "Ni", "Ni", "Ni", "Ni", "Ni", "Ni", "Ni", "Ni", "Ni", "Si", "Si", "Si", "Ni", "Ni", "Ni", "Ni", "Ni", "Ni", "Si", "Si", "Si", "Ni", "Ni", "Ni", "Ni", "Ni", "Ni"], "cartesian_positions_angstrom": [[2.373, 4.379, -14.373], [5.473, 3.592, -14.389], [5.061, 0.351, -14.342], [7.699, 8.416, -14.316], [0.136, 11.544, -14.33], [2.802, 7.567, -14.331], [4.056, 9.87, -14.159], [3.655, 2.229, -14.126], [1.36, 1.858, -14.12], [6.749, 5.886, -14.093], [4.272, 5.671, -14.068], [6.316, 10.275, -13.997], [1.593, 9.663, -14.065], [2.637, 11.842, -14.032], [0.959, 6.258, -13.997], [5.289, 7.809, -13.988], [6.98, 1.635, -14.034], [7.962, 3.803, -13.991], [3.938, 3.912, -12.471], [1.28, 7.975, -12.388], [6.656, 11.966, -12.371], [5.329, 1.938, -12.348], [6.348, 4.091, -12.35], [1.591, 3.774, -12.337], [2.574, 5.931, -12.275], [0.991, 0.044, -12.296], [4.335, 11.724, -12.278], [6.97, 7.804, -12.253], [3.628, 8.093, -12.246], [2.644, 10.245, -12.07], [7.965, 9.957, -12.026], [5.311, 9.59, -12.013], [2.654, 1.56, -12.04], [5.292, 6.292, -11.974], [8.008, 2.254, -11.846], [7.928, 5.668, -11.828], [4.017, 2.537, -10.472], [3.924, 5.147, -10.379], [1.473, 9.942, -10.055], [6.509, 10.055, -10.038], [1.414, 6.1, -10.034], [6.498, 1.907, -10.014], [1.445, 1.964, -9.887], [6.497, 6.004, -9.848], [1.922, 8.019, -8.562], [6.085, 11.985, -8.555], [1.87, 11.948, -8.563], [1.944, 4.046, -8.53], [6.12, 8.063, -8.539], [6.13, 3.955, -8.485], [3.972, -0.022, -7.211], [4.026, 8.015, -7.193], [4.033, 3.987, -7.109], [8.004, 12.015, -7.036], [0.01, 8.049, -7.033], [0.019, 4.053, -6.989], [4.005, 1.964, -5.714], [4.012, 6.02, -5.716], [4.005, 10.016, -5.729], [8.025, 2.006, -5.647], [8.024, 6.051, -5.624], [8.018, 10.033, -5.623], [6.015, 10.024, -4.253], [6.015, 2.005, -4.253], [6.015, 6.015, -4.253], [2.005, 10.024, -4.253], [2.005, 2.005, -4.253], [2.005, 6.015, -4.253], [6.015, 0.0, -2.835], [6.015, 4.01, -2.835], [6.015, 8.019, -2.835], [2.005, 12.029, -2.835], [2.005, 4.01, -2.835], [2.005, 8.019, -2.835], [0.0, 8.019, -1.418], [0.0, 0.0, -1.418], [0.0, 4.01, -1.418], [4.01, 8.019, -1.418], [4.01, 0.0, -1.418], [4.01, 4.01, -1.418], [0.0, 10.024, 0.0], [0.0, 2.005, 0.0], [0.0, 6.015, 0.0], [4.01, 10.024, 0.0], [4.01, 2.005, 0.0], [4.01, 6.015, 0.0], [2.005, 6.015, 1.418], [2.005, 10.024, 1.418], [2.005, 2.005, 1.418], [6.015, 6.015, 1.418], [6.015, 10.024, 1.418], [6.015, 2.005, 1.418], [2.005, 8.019, 2.835], [2.005, 12.029, 2.835], [2.005, 4.01, 2.835], [6.015, 8.019, 2.835], [6.015, 12.029, 2.835], [6.015, 4.01, 2.835], [4.01, 4.01, 4.253], [4.01, 8.019, 4.253], [4.01, 0.0, 4.253], [8.019, 4.01, 4.253], [8.019, 8.019, 4.253], [8.019, 0.0, 4.253], [3.973, 6.01, 5.675], [3.973, 10.026, 5.677], [3.991, 2.006, 5.673], [8.05, 6.02, 5.676], [8.037, 10.023, 5.672], [8.055, 2.001, 5.675], [6.01, 6.018, 7.014], [6.022, 1.991, 7.026], [6.008, 10.046, 7.027], [2.018, 2.01, 7.156], [1.988, 10.024, 7.157], [2.002, 6.02, 7.171], [6.076, 4.004, 8.397], [5.95, 8.028, 8.396], [6.013, 0.004, 8.45], [2.006, 0.001, 8.612], [2.024, 4.009, 8.638], [1.972, 8.028, 8.646], [4.164, 4.036, 9.884], [7.849, 7.975, 9.901], [7.954, 0.033, 9.95], [4.076, 11.99, 9.957], [4.071, 8.07, 9.973], [7.953, 3.966, 9.978], [4.296, 2.011, 11.284], [7.715, 10.014, 11.274], [4.355, 6.04, 11.316], [7.653, 5.981, 11.362], [7.719, 1.992, 11.458], [4.325, 10.039, 11.48], [5.977, 6.035, 12.963], [5.947, 1.838, 12.99], [6.101, 10.281, 13.005], [0.735, 9.607, 13.27], [3.294, 2.463, 13.289], [3.319, 5.742, 13.3], [0.702, 6.363, 13.325], [1.684, 4.186, 13.575], [2.371, 7.887, 13.57], [4.32, 0.277, 13.598], [0.599, 2.035, 13.57], [3.388, 10.091, 13.584], [7.051, 8.12, 13.639], [5.016, 3.932, 13.623], [7.785, 11.764, 13.622], [4.717, 8.035, 13.725], [7.338, 4.154, 13.749], [2.024, 0.086, 13.739], [6.016, 11.977, 15.096], [5.045, 9.793, 15.306], [7.015, 2.374, 15.256], [0.68, 7.95, 15.312], [3.339, 3.931, 15.316], [2.321, 1.767, 15.344], [4.356, 6.381, 15.325], [1.69, 10.381, 15.297], [7.678, 5.792, 15.4], [4.8, 2.007, 15.341], [7.41, 10.008, 15.363], [2.096, 5.988, 15.429], [0.846, 3.661, 15.638], [3.123, 8.516, 15.633], [3.55, 11.67, 15.642], [6.195, 7.672, 15.679], [5.759, 4.551, 15.651], [0.399, 0.51, 15.65], [5.006, 3.262, 17.396], [7.671, 11.278, 17.388], [2.328, 7.284, 17.403], [3.915, 5.328, 17.35], [6.575, 1.336, 17.287], [1.247, 9.355, 17.319], [3.426, 1.661, 17.382], [6.071, 9.692, 17.411], [0.745, 5.68, 17.446], [2.204, 3.89, 17.416], [4.91, -0.139, 17.376], [7.564, 7.912, 17.429], [0.933, 1.986, 17.519], [3.605, 9.996, 17.513], [6.283, 5.998, 17.527], [1.914, 11.757, 17.454], [4.579, 7.739, 17.506], [7.259, 3.737, 17.481], [2.245, 1.509, 19.328], [4.899, 9.539, 19.34], [7.566, 5.52, 19.349], [7.284, 2.305, 19.333], [1.944, 10.334, 19.314], [4.616, 6.312, 19.356], [0.355, 0.274, 19.33], [3.019, 8.295, 19.355], [5.692, 4.275, 19.352], [3.421, 3.509, 19.345], [6.106, 11.546, 19.31], [0.75, 7.522, 19.345], [0.983, 3.749, 19.349], [3.67, 11.766, 19.319], [6.329, 7.761, 19.352], [2.423, 5.769, 19.358], [5.093, 1.763, 19.334], [7.76, 9.782, 19.325], [5.021, 3.256, 21.295], [7.689, 11.266, 21.261], [2.349, 7.252, 21.278], [3.94, 5.323, 21.362], [6.609, 1.32, 21.35], [1.27, 9.31, 21.284], [3.424, 1.675, 21.267], [6.078, 9.701, 21.26], [0.73, 5.68, 21.259], [2.215, 3.906, 21.278], [4.904, -0.118, 21.241], [7.553, 7.909, 21.273], [0.954, 1.983, 21.164], [3.619, 9.996, 21.182], [6.29, 5.982, 21.184], [1.926, 11.746, 21.172], [4.609, 7.739, 21.211], [7.271, 3.725, 21.223]]}, "structure_relaxed_in_r2scan": {"lattice_angstrom": [[8.019, 0.0, 0.0], [0.0, 12.029, 0.0], [-1.905, -3.915, 37.392]], "species": ["Ni", "Ni", "Ni", "Ni", "Ni", "Ni", "Ni", "Si", "Ni", "Ni", "Si", "Si", "Si", "Ni", "Si", "Ni", "Si", "Ni", "Ni", "Ni", "Ni", "Ni", "Si", "Si", "Ni", "Si", "Si", "Si", "Si", "Ni", "Ni", "Ni", "Ni", "Ni", "Ni", "Ni", "As", "Ga", "Ga", "Ga", "Ga", "Ga", "Ga", "Ga", "As", "As", "As", "As", "As", "As", "Ga", "Ga", "Ga", "Ga", "Ga", "Ga", "As", "As", "As", "As", "As", "As", "Ga", "Ga", "Ga", "Ga", "Ga", "Ga", "As", "As", "As", "As", "As", "As", "Ga", "Ga", "Ga", "Ga", "Ga", "Ga", "As", "As", "As", "As", "As", "As", "Ga", "Ga", "Ga", "Ga", "Ga", "Ga", "As", "As", "As", "As", "As", "As", "Ga", "Ga", "Ga", "Ga", "Ga", "Ga", "As", "As", "As", "As", "As", "As", "Ga", "Ga", "Ga", "Ga", "Ga", "Ga", "As", "As", "As", "As", "As", "As", "Ga", "Ga", "Ga", "Ga", "Ga", "Ga", "As", "As", "As", "As", "As", "As", "Ni", "Ni", "Ni", "Ni", "Ni", "Ni", "Ni", "Si", "Si", "Si", "Ni", "Ni", "Si", "Si", "Si", "Ni", "Ni", "Ni", "Ni", "Si", "Si", "Ni", "Ni", "Si", "Si", "Si", "Si", "Ni", "Ni", "Ni", "Ni", "Ni", "Ni", "Ni", "Ni", "Ni", "Si", "Si", "Si", "Ni", "Ni", "Ni", "Ni", "Ni", "Ni", "Si", "Si", "Si", "Ni", "Ni", "Ni", "Ni", "Ni", "Ni", "Si", "Si", "Si", "Si", "Si", "Si", "Ni", "Ni", "Ni", "Ni", "Ni", "Ni", "Ni", "Ni", "Ni", "Ni", "Ni", "Ni", "Si", "Si", "Si", "Ni", "Ni", "Ni", "Ni", "Ni", "Ni", "Si", "Si", "Si", "Ni", "Ni", "Ni", "Ni", "Ni", "Ni"], "cartesian_positions_angstrom": [[2.389, 4.398, -14.402], [5.448, 3.595, -14.426], [5.082, 0.341, -14.367], [7.727, 8.438, -14.344], [0.097, 11.516, -14.358], [2.778, 7.556, -14.344], [4.052, 9.871, -14.194], [3.667, 2.191, -14.095], [1.366, 1.864, -14.146], [6.76, 5.907, -14.121], [4.29, 5.679, -14.051], [6.302, 10.235, -13.966], [1.608, 9.669, -14.052], [2.622, 11.832, -14.016], [0.961, 6.232, -13.971], [5.279, 7.82, -13.961], [6.979, 1.632, -14.023], [7.947, 3.798, -13.992], [3.922, 3.9, -12.487], [1.27, 7.963, -12.403], [6.645, 11.95, -12.394], [5.339, 1.942, -12.352], [6.31, 4.119, -12.401], [1.6, 3.762, -12.382], [2.597, 5.943, -12.263], [0.955, 0.069, -12.345], [4.324, 11.746, -12.304], [6.973, 7.791, -12.304], [3.61, 8.109, -12.273], [2.662, 10.253, -12.055], [7.965, 9.954, -12.023], [5.284, 9.609, -11.99], [2.643, 1.545, -12.026], [5.291, 6.297, -11.958], [8.007, 2.282, -11.854], [7.921, 5.635, -11.822], [4.02, 2.51, -10.452], [3.934, 5.106, -10.401], [1.468, 9.932, -10.064], [6.516, 10.096, -10.049], [1.4, 6.123, -10.047], [6.51, 1.933, -10.018], [1.433, 1.998, -9.887], [6.503, 6.007, -9.84], [1.921, 8.023, -8.55], [6.098, 12.013, -8.539], [1.873, 11.961, -8.57], [1.955, 4.073, -8.51], [6.106, 8.08, -8.552], [6.139, 3.965, -8.458], [3.975, -0.015, -7.218], [4.024, 8.021, -7.189], [4.036, 3.987, -7.107], [8.016, 12.012, -7.03], [-0.004, 8.058, -7.036], [0.026, 4.062, -6.971], [4.005, 1.966, -5.71], [4.014, 6.023, -5.714], [4.004, 10.025, -5.729], [8.029, 2.006, -5.642], [8.023, 6.064, -5.619], [8.019, 10.034, -5.617], [6.015, 10.024, -4.253], [6.015, 2.005, -4.253], [6.015, 6.015, -4.253], [2.005, 10.024, -4.253], [2.005, 2.005, -4.253], [2.005, 6.015, -4.253], [6.015, 0.0, -2.835], [6.015, 4.01, -2.835], [6.015, 8.019, -2.835], [2.005, 12.029, -2.835], [2.005, 4.01, -2.835], [2.005, 8.019, -2.835], [0.0, 8.019, -1.418], [0.0, 0.0, -1.418], [0.0, 4.01, -1.418], [4.01, 8.019, -1.418], [4.01, 0.0, -1.418], [4.01, 4.01, -1.418], [0.0, 10.024, 0.0], [0.0, 2.005, 0.0], [0.0, 6.015, 0.0], [4.01, 10.024, 0.0], [4.01, 2.005, 0.0], [4.01, 6.015, 0.0], [2.005, 6.015, 1.418], [2.005, 10.024, 1.418], [2.005, 2.005, 1.418], [6.015, 6.015, 1.418], [6.015, 10.024, 1.418], [6.015, 2.005, 1.418], [2.005, 8.019, 2.835], [2.005, 12.029, 2.835], [2.005, 4.01, 2.835], [6.015, 8.019, 2.835], [6.015, 12.029, 2.835], [6.015, 4.01, 2.835], [4.01, 4.01, 4.253], [4.01, 8.019, 4.253], [4.01, 0.0, 4.253], [8.019, 4.01, 4.253], [8.019, 8.019, 4.253], [8.019, 0.0, 4.253], [3.97, 6.01, 5.672], [3.972, 10.028, 5.678], [3.988, 2.006, 5.672], [8.055, 6.021, 5.673], [8.039, 10.025, 5.672], [8.056, 2.001, 5.675], [6.012, 6.017, 7.006], [6.02, 1.991, 7.027], [6.01, 10.045, 7.03], [2.017, 2.016, 7.158], [1.987, 10.016, 7.16], [2.003, 6.022, 7.175], [6.071, 4.009, 8.388], [5.96, 8.024, 8.388], [6.013, 0.006, 8.454], [2.007, 0.002, 8.596], [2.019, 4.014, 8.631], [1.976, 8.025, 8.644], [4.159, 4.038, 9.887], [7.854, 7.982, 9.915], [7.961, 0.042, 9.95], [4.07, 11.993, 9.959], [4.085, 8.074, 9.97], [7.942, 3.97, 9.979], [4.316, 2.013, 11.278], [7.691, 10.029, 11.268], [4.386, 6.048, 11.308], [7.609, 5.975, 11.366], [7.719, 2.0, 11.449], [4.335, 10.036, 11.462], [5.959, 6.026, 12.995], [5.958, 1.836, 12.986], [6.089, 10.29, 13.001], [0.725, 9.58, 13.255], [3.298, 2.502, 13.272], [3.317, 5.732, 13.282], [0.697, 6.377, 13.314], [1.668, 4.194, 13.592], [2.377, 7.89, 13.594], [4.297, 0.317, 13.627], [0.598, 2.031, 13.568], [3.422, 10.097, 13.587], [7.032, 8.127, 13.658], [5.026, 3.931, 13.652], [7.791, 11.738, 13.657], [4.719, 8.032, 13.742], [7.341, 4.146, 13.762], [2.023, 0.075, 13.735], [6.009, 11.976, 15.075], [5.055, 9.8, 15.312], [7.031, 2.341, 15.238], [0.678, 7.951, 15.299], [3.335, 3.934, 15.308], [2.341, 1.77, 15.321], [4.376, 6.344, 15.297], [1.692, 10.348, 15.261], [7.695, 5.798, 15.402], [4.815, 2.021, 15.35], [7.415, 10.015, 15.382], [2.106, 5.997, 15.424], [0.838, 3.651, 15.653], [3.146, 8.523, 15.652], [3.524, 11.664, 15.661], [6.183, 7.668, 15.697], [5.788, 4.544, 15.675], [0.434, 0.51, 15.671], [4.978, 3.261, 17.401], [7.645, 11.276, 17.391], [2.299, 7.281, 17.393], [3.938, 5.333, 17.343], [6.6, 1.338, 17.285], [1.281, 9.357, 17.321], [3.424, 1.649, 17.391], [6.071, 9.674, 17.427], [0.752, 5.66, 17.453], [2.219, 3.913, 17.4], [4.92, -0.112, 17.355], [7.578, 7.942, 17.411], [0.955, 2.011, 17.536], [3.632, 10.02, 17.529], [6.307, 6.026, 17.548], [1.881, 11.747, 17.495], [4.556, 7.727, 17.52], [7.234, 3.728, 17.506], [2.234, 1.451, 19.322], [4.884, 9.489, 19.341], [7.562, 5.449, 19.337], [7.307, 2.326, 19.333], [1.976, 10.335, 19.319], [4.649, 6.317, 19.345], [0.289, 0.308, 19.337], [2.969, 8.306, 19.342], [5.64, 4.288, 19.354], [3.391, 3.452, 19.349], [6.072, 11.488, 19.302], [0.713, 7.462, 19.349], [1.004, 3.762, 19.348], [3.679, 11.786, 19.315], [6.338, 7.794, 19.342], [2.472, 5.786, 19.358], [5.137, 1.77, 19.34], [7.81, 9.799, 19.329], [4.997, 3.255, 21.296], [7.654, 11.264, 21.263], [2.316, 7.257, 21.274], [3.968, 5.327, 21.361], [6.646, 1.318, 21.347], [1.283, 9.321, 21.3], [3.424, 1.655, 21.25], [6.064, 9.686, 21.256], [0.72, 5.668, 21.24], [2.227, 3.946, 21.3], [4.92, -0.092, 21.244], [7.557, 7.939, 21.29], [0.987, 2.017, 21.144], [3.631, 10.017, 21.162], [6.311, 6.011, 21.138], [1.895, 11.735, 21.142], [4.582, 7.728, 21.169], [7.25, 3.717, 21.195]]}}, {"contact_face": "(011)", "contact_strains_percent": [0.4, -4.4], "area_angstrom2": 112.5, "formula": "As56Ga55Ni104Si48", "electron_barrier_eV": 0.59, "hole_barrier_eV": 0.64, "interface_energy_J_per_m2": 1.73, "k_mesh": [4, 2, 1], "largest_force_eV_per_angstrom": 0.06, "relaxation_settled": true, "thickest_mixed_layer_angstrom": 0.6, "contact_atoms": 152, "contact_atoms_over_3.6_angstrom_from_the_semiconductors": 103, "structure_from_the_learned_potential": {"lattice_angstrom": [[4.01, 8.019, 0.0], [-12.029, 4.01, 0.0], [-6.845, -1.222, 36.533]], "species": ["Ni", "Ni", "Ni", "Ni", "Ni", "Ni", "Si", "Si", "Si", "Si", "Si", "Si", "Si", "Si", "Si", "Ni", "Ni", "Si", "Ni", "Si", "Ni", "Ni", "Si", "Ni", "Ni", "Ni", "Ni", "Ni", "Ni", "Ni", "Ni", "Ni", "Ni", "Ni", "Ni", "Ga", "Ga", "Ga", "As", "Ga", "Ga", "As", "As", "As", "As", "As", "As", "Ga", "Ga", "Ga", "Ga", "Ga", "Ga", "Ga", "As", "As", "As", "As", "As", "As", "As", "Ga", "Ga", "Ga", "Ga", "Ga", "Ga", "Ga", "As", "As", "As", "As", "As", "As", "As", "Ga", "Ga", "Ga", "Ga", "Ga", "Ga", "Ga", "As", "As", "As", "As", "As", "As", "As", "Ga", "Ga", "Ga", "Ga", "Ga", "Ga", "Ga", "As", "As", "As", "As", "As", "As", "As", "Ga", "Ga", "Ga", "Ga", "Ga", "Ga", "Ga", "As", "As", "As", "As", "As", "As", "As", "Ga", "Ga", "Ga", "Ga", "Ga", "Ga", "Ga", "As", "As", "As", "As", "As", "As", "As", "Ga", "Ga", "Ga", "Ga", "Ga", "Ga", "Ga", "As", "As", "As", "As", "As", "As", "As", "Ni", "Ga", "Ni", "Ni", "Ni", "Ni", "Ni", "Ni", "Ni", "Ni", "Ni", "Ni", "Si", "Ni", "Ni", "Ni", "Ni", "Si", "Si", "Si", "Si", "Si", "Si", "Si", "Si", "Si", "Si", "Si", "Ni", "Ni", "Ni", "Ni", "Ni", "Ni", "Ni", "Ni", "Ni", "Ni", "Ni", "Ni", "Ni", "Ni", "Ni", "Ni", "Ni", "Ni", "Ni", "Ni", "Ni", "Ni", "Ni", "Ni", "Si", "Si", "Si", "Si", "Si", "Si", "Si", "Si", "Si", "Si", "Si", "Si", "Ni", "Ni", "Ni", "Ni", "Ni", "Ni", "Ni", "Ni", "Ni", "Ni", "Ni", "Ni", "Ni", "Ni", "Ni", "Ni", "Ni", "Ni", "Ni", "Ni", "Ni", "Ni", "Ni", "Ni", "Si", "Si", "Si", "Si", "Si", "Si", "Si", "Si", "Si", "Si", "Si", "Si", "Ni", "Ni", "Ni", "Ni", "Ni", "Ni", "Ni", "Ni", "Ni", "Ni", "Ni", "Ni", "Ni", "Ni", "Ni", "Ni", "Ni", "Ni"], "cartesian_positions_angstrom": [[-4.591, 5.119, -12.972], [-7.195, 9.203, -12.948], [-1.928, 1.148, -12.959], [-0.8, 6.61, -12.933], [-10.223, 6.537, -12.867], [-7.44, 2.608, -12.86], [-3.41, 2.927, -12.812], [3.244, 6.934, -12.771], [-2.524, 8.49, -12.75], [-6.154, 6.867, -12.72], [-9.181, 4.504, -12.665], [0.17, 4.458, -12.706], [-8.772, 7.942, -11.924], [-2.548, 5.597, -11.954], [-5.228, 9.67, -11.853], [1.341, 6.143, -11.818], [-5.2, 2.039, -11.781], [0.01, 1.514, -11.774], [-4.205, 7.247, -11.681], [0.363, 8.229, -11.667], [-1.484, 3.285, -11.662], [-6.906, 11.39, -11.619], [-6.278, 4.158, -11.554], [-7.87, 5.928, -11.463], [-3.967, 4.074, -10.85], [-1.728, 7.553, -10.818], [-6.582, 8.072, -10.808], [2.56, 8.031, -10.816], [-8.492, 3.575, -10.702], [-8.517, 9.705, -10.656], [-3.347, 9.362, -10.66], [-0.638, 5.314, -10.576], [-10.138, 5.57, -10.488], [-2.995, 1.894, -10.168], [-5.706, 5.866, -10.028], [0.362, 3.272, -9.773], [-3.384, 6.185, -9.606], [-6.326, 10.095, -9.55], [1.532, 5.945, -9.513], [-5.345, 2.233, -9.489], [-8.852, 7.385, -9.41], [-2.291, 3.901, -8.967], [1.897, 8.348, -8.59], [-9.982, 4.254, -8.57], [-1.986, 8.047, -8.502], [-5.938, 7.763, -8.532], [-6.011, 4.254, -8.389], [0.048, 3.912, -7.313], [-0.05, 0.06, -7.148], [-8.017, 7.921, -7.14], [-8.045, 4.08, -7.048], [0.017, 7.989, -7.034], [-3.985, 8.084, -7.072], [-4.008, 4.069, -7.005], [-0.002, 2.024, -5.684], [-0.001, 5.914, -5.75], [-8.026, 6.038, -5.614], [-8.041, 10.004, -5.782], [-4.005, 2.01, -5.66], [-3.982, 6.076, -5.637], [-4.018, 10.072, -5.679], [-6.015, 10.024, -4.253], [-10.024, 6.015, -4.253], [-6.015, 2.005, -4.253], [-6.015, 6.015, -4.253], [2.005, 6.015, -4.253], [-2.005, 2.005, -4.253], [-2.005, 6.015, -4.253], [-10.024, 4.01, -2.835], [2.005, 4.01, -2.835], [-6.015, 4.01, -2.835], [-6.015, 8.019, -2.835], [2.005, 8.019, -2.835], [-2.005, 4.01, -2.835], [-2.005, 8.019, -2.835], [-4.01, 8.019, -1.418], [-8.019, 4.01, -1.418], [0.0, 8.019, -1.418], [-4.01, 4.01, -1.418], [-8.019, 8.019, -1.418], [0.0, 0.0, -1.418], [0.0, 4.01, -1.418], [-4.01, 10.024, 0.0], [-8.019, 6.015, 0.0], [-4.01, 2.005, 0.0], [-4.01, 6.015, 0.0], [-8.019, 10.024, 0.0], [0.0, 2.005, 0.0], [0.0, 6.015, 0.0], [-2.005, 6.015, 1.418], [-6.015, 2.005, 1.418], [2.005, 6.015, 1.418], [-2.005, 2.005, 1.418], [-6.015, 6.015, 1.418], [-6.015, 10.024, 1.418], [-10.024, 6.015, 1.418], [-2.005, 8.019, 2.835], [-6.015, 4.01, 2.835], [2.005, 8.019, 2.835], [-2.005, 4.01, 2.835], [-6.015, 8.019, 2.835], [-10.024, 4.01, 2.835], [2.005, 4.01, 2.835], [0.0, 4.01, 4.253], [0.0, 8.019, 4.253], [-8.019, 8.019, 4.253], [0.0, 0.0, 4.253], [-4.01, 4.01, 4.253], [-4.01, 8.019, 4.253], [-8.019, 4.01, 4.253], [-0.044, 6.013, 5.665], [-4.052, 2.004, 5.661], [-7.995, 10.007, 5.672], [-0.006, 1.999, 5.686], [-3.997, 6.05, 5.685], [-4.004, 10.005, 5.703], [-7.976, 6.021, 5.681], [1.99, 5.948, 6.997], [-9.991, 5.978, 7.055], [-2.062, 2.03, 7.056], [-6.005, 9.976, 7.128], [-5.972, 6.071, 7.129], [-2.025, 6.12, 7.144], [-2.005, 10.0, 7.146], [1.874, 7.944, 8.357], [-2.063, 4.074, 8.453], [-5.965, 4.037, 8.478], [-9.978, 3.978, 8.496], [-9.982, 7.979, 8.475], [-5.974, 8.022, 8.701], [-2.004, 8.08, 8.723], [-0.104, 0.104, 9.609], [-0.013, 3.998, 9.761], [-7.935, 4.091, 9.909], [-4.027, 4.028, 9.994], [-8.076, 8.13, 10.024], [0.097, 7.902, 10.096], [-3.988, 8.21, 10.277], [-0.374, 1.997, 11.067], [-2.954, 2.019, 11.187], [-8.323, 10.29, 11.261], [-0.069, 5.785, 11.447], [-6.82, 2.351, 11.483], [-8.02, 5.992, 11.474], [-3.93, 6.006, 11.491], [-6.103, 7.324, 11.5], [-5.915, 11.141, 12.248], [-4.747, 2.825, 12.466], [1.881, 6.569, 12.602], [-4.555, 9.126, 12.572], [-8.784, 8.308, 12.615], [-2.017, 5.298, 12.745], [0.305, 8.527, 12.775], [-6.471, 4.64, 12.733], [-11.386, 5.047, 12.866], [-2.539, 2.629, 13.549], [-8.899, 5.244, 13.509], [-6.655, 8.4, 13.513], [-5.029, 6.564, 13.548], [-2.181, 9.193, 13.606], [-7.877, 10.538, 13.598], [0.338, 5.044, 13.672], [-1.498, 0.496, 13.69], [-4.05, 4.515, 13.758], [-10.448, 6.996, 13.757], [-1.147, 7.068, 13.821], [-7.756, 2.993, 13.787], [2.366, 5.534, 14.666], [-3.906, 8.168, 14.657], [-4.289, 1.657, 14.713], [-1.406, 4.148, 14.734], [-6.943, 5.695, 14.694], [-10.623, 4.078, 14.744], [-5.583, 10.03, 14.766], [0.871, 7.368, 14.886], [-5.794, 3.452, 14.865], [-0.304, 2.138, 14.856], [-8.459, 7.441, 14.884], [-2.912, 6.096, 14.952], [-3.395, 3.698, 15.828], [-6.019, 7.708, 15.635], [3.305, 7.714, 15.73], [-1.636, 8.096, 15.843], [-8.337, 4.087, 15.738], [1.012, 4.05, 15.827], [-2.4, 1.477, 16.023], [-5.061, 5.506, 16.041], [-7.711, 9.519, 16.009], [-0.676, 5.852, 16.089], [-3.33, 9.891, 16.038], [-10.025, 5.853, 16.022], [-1.143, 3.494, 16.968], [-3.815, 7.535, 16.921], [-6.463, 11.511, 16.944], [-4.878, 2.133, 16.956], [-7.526, 6.155, 16.917], [1.817, 6.13, 16.919], [0.297, 7.888, 17.108], [-6.406, 3.903, 17.083], [-9.068, 7.906, 17.089], [-0.086, 1.447, 17.06], [-2.776, 5.472, 17.145], [-5.432, 9.45, 17.039], [-2.908, 2.556, 18.063], [-5.569, 6.582, 18.033], [-8.251, 10.581, 18.021], [-2.538, 9.035, 18.05], [-9.199, 5.022, 18.018], [0.15, 5.016, 18.063], [2.261, 8.336, 18.198], [-4.444, 4.32, 18.216], [-7.099, 8.34, 18.18], [-1.489, 6.985, 18.232], [-8.18, 2.961, 18.185], [1.174, 2.96, 18.192], [-1.95, 4.62, 19.111], [-4.636, 8.63, 19.059], [-11.313, 4.626, 19.066], [-0.221, 8.983, 19.134], [-6.906, 4.977, 19.098], [-9.584, 8.987, 19.102], [-0.983, 2.388, 19.382], [-3.659, 6.398, 19.362], [-6.333, 10.411, 19.336], [0.756, 6.76, 19.413], [-5.935, 2.745, 19.411], [-8.614, 6.76, 19.369], [0.302, 4.417, 20.292], [-2.386, 8.414, 20.275], [-9.067, 4.405, 20.242], [-3.469, 3.042, 20.279], [-6.139, 7.058, 20.244], [3.222, 7.056, 20.241], [1.694, 8.794, 20.44], [-4.995, 4.787, 20.43], [-7.668, 8.802, 20.407], [-10.726, 6.36, 20.426], [-1.348, 6.363, 20.458], [-4.015, 10.37, 20.418], [-1.484, 3.491, 21.374], [-4.166, 7.494, 21.359], [-6.844, 11.51, 21.336], [-5.123, 1.894, 21.412], [-7.803, 5.93, 21.361], [1.582, 5.941, 21.414], [-0.368, 1.212, 21.559], [-3.031, 5.222, 21.548], [-5.691, 9.238, 21.496], [-0.061, 7.869, 21.58], [-6.778, 3.88, 21.552], [-9.444, 7.872, 21.537], [-0.498, 5.553, 22.458], [-3.223, 9.532, 22.43], [-9.897, 5.517, 22.4], [-2.835, 1.879, 22.433], [-5.501, 5.895, 22.382], [-8.181, 9.895, 22.378], [0.423, 3.289, 22.703], [-2.244, 7.312, 22.669], [-8.926, 3.288, 22.628], [2.151, 7.677, 22.826], [-4.568, 3.646, 22.77], [-7.192, 7.677, 22.704]]}, "structure_relaxed_in_r2scan": {"lattice_angstrom": [[4.01, 8.019, 0.0], [-12.029, 4.01, 0.0], [-6.839, -1.249, 36.552]], "species": ["Ni", "Ni", "Ni", "Ni", "Ni", "Ni", "Si", "Si", "Si", "Si", "Si", "Si", "Si", "Si", "Si", "Ni", "Ni", "Si", "Ni", "Si", "Ni", "Ni", "Si", "Ni", "Ni", "Ni", "Ni", "Ni", "Ni", "Ni", "Ni", "Ni", "Ni", "Ni", "Ni", "Ga", "Ga", "Ga", "As", "Ga", "Ga", "As", "As", "As", "As", "As", "As", "Ga", "Ga", "Ga", "Ga", "Ga", "Ga", "Ga", "As", "As", "As", "As", "As", "As", "As", "Ga", "Ga", "Ga", "Ga", "Ga", "Ga", "Ga", "As", "As", "As", "As", "As", "As", "As", "Ga", "Ga", "Ga", "Ga", "Ga", "Ga", "Ga", "As", "As", "As", "As", "As", "As", "As", "Ga", "Ga", "Ga", "Ga", "Ga", "Ga", "Ga", "As", "As", "As", "As", "As", "As", "As", "Ga", "Ga", "Ga", "Ga", "Ga", "Ga", "Ga", "As", "As", "As", "As", "As", "As", "As", "Ga", "Ga", "Ga", "Ga", "Ga", "Ga", "Ga", "As", "As", "As", "As", "As", "As", "As", "Ga", "Ga", "Ga", "Ga", "Ga", "Ga", "Ga", "As", "As", "As", "As", "As", "As", "As", "Ni", "Ga", "Ni", "Ni", "Ni", "Ni", "Ni", "Ni", "Ni", "Ni", "Ni", "Ni", "Si", "Ni", "Ni", "Ni", "Ni", "Si", "Si", "Si", "Si", "Si", "Si", "Si", "Si", "Si", "Si", "Si", "Ni", "Ni", "Ni", "Ni", "Ni", "Ni", "Ni", "Ni", "Ni", "Ni", "Ni", "Ni", "Ni", "Ni", "Ni", "Ni", "Ni", "Ni", "Ni", "Ni", "Ni", "Ni", "Ni", "Ni", "Si", "Si", "Si", "Si", "Si", "Si", "Si", "Si", "Si", "Si", "Si", "Si", "Ni", "Ni", "Ni", "Ni", "Ni", "Ni", "Ni", "Ni", "Ni", "Ni", "Ni", "Ni", "Ni", "Ni", "Ni", "Ni", "Ni", "Ni", "Ni", "Ni", "Ni", "Ni", "Ni", "Ni", "Si", "Si", "Si", "Si", "Si", "Si", "Si", "Si", "Si", "Si", "Si", "Si", "Ni", "Ni", "Ni", "Ni", "Ni", "Ni", "Ni", "Ni", "Ni", "Ni", "Ni", "Ni", "Ni", "Ni", "Ni", "Ni", "Ni", "Ni"], "cartesian_positions_angstrom": [[-4.566, 5.122, -12.994], [-7.173, 9.232, -12.956], [-1.894, 1.17, -12.97], [-0.795, 6.617, -12.959], [-10.203, 6.542, -12.895], [-7.448, 2.619, -12.899], [-3.405, 2.876, -12.766], [3.257, 6.922, -12.754], [-2.565, 8.512, -12.746], [-6.142, 6.824, -12.693], [-9.196, 4.527, -12.662], [0.139, 4.482, -12.694], [-8.745, 7.953, -11.952], [-2.548, 5.648, -11.953], [-5.252, 9.746, -11.865], [1.349, 6.158, -11.844], [-5.245, 2.066, -11.788], [0.018, 1.567, -11.769], [-4.195, 7.238, -11.674], [0.377, 8.228, -11.69], [-1.488, 3.316, -11.609], [-6.906, 11.434, -11.58], [-6.266, 4.176, -11.581], [-7.884, 5.951, -11.443], [-3.939, 4.106, -10.869], [-1.721, 7.591, -10.838], [-6.559, 8.081, -10.81], [2.561, 8.044, -10.822], [-8.466, 3.613, -10.718], [-8.517, 9.717, -10.676], [-3.392, 9.373, -10.691], [-0.62, 5.35, -10.582], [-10.142, 5.591, -10.471], [-3.025, 1.873, -10.181], [-5.718, 5.843, -10.005], [0.352, 3.296, -9.732], [-3.391, 6.202, -9.593], [-6.361, 10.086, -9.531], [1.558, 5.964, -9.52], [-5.361, 2.197, -9.483], [-8.871, 7.418, -9.436], [-2.301, 3.895, -9.003], [1.902, 8.362, -8.578], [-9.999, 4.231, -8.566], [-1.982, 8.013, -8.469], [-5.916, 7.739, -8.514], [-5.998, 4.233, -8.359], [0.062, 3.884, -7.264], [-0.049, 0.046, -7.147], [-8.035, 7.914, -7.161], [-8.05, 4.068, -7.06], [0.029, 7.97, -7.03], [-3.982, 8.092, -7.062], [-3.98, 4.053, -7.009], [-0.005, 1.998, -5.658], [0.004, 5.903, -5.73], [-8.029, 6.028, -5.617], [-8.036, 9.998, -5.771], [-4.002, 1.998, -5.654], [-3.984, 6.073, -5.639], [-4.017, 10.075, -5.664], [-6.015, 10.024, -4.253], [-10.024, 6.015, -4.253], [-6.015, 2.005, -4.253], [-6.015, 6.015, -4.253], [2.005, 6.015, -4.253], [-2.005, 2.005, -4.253], [-2.005, 6.015, -4.253], [-10.024, 4.01, -2.835], [2.005, 4.01, -2.835], [-6.015, 4.01, -2.835], [-6.015, 8.019, -2.835], [2.005, 8.019, -2.835], [-2.005, 4.01, -2.835], [-2.005, 8.019, -2.835], [-4.01, 8.019, -1.418], [-8.019, 4.01, -1.418], [0.0, 8.019, -1.418], [-4.01, 4.01, -1.418], [-8.019, 8.019, -1.418], [0.0, 0.0, -1.418], [0.0, 4.01, -1.418], [-4.01, 10.024, 0.0], [-8.019, 6.015, 0.0], [-4.01, 2.005, 0.0], [-4.01, 6.015, 0.0], [-8.019, 10.024, 0.0], [0.0, 2.005, 0.0], [0.0, 6.015, 0.0], [-2.005, 6.015, 1.418], [-6.015, 2.005, 1.418], [2.005, 6.015, 1.418], [-2.005, 2.005, 1.418], [-6.015, 6.015, 1.418], [-6.015, 10.024, 1.418], [-10.024, 6.015, 1.418], [-2.005, 8.019, 2.835], [-6.015, 4.01, 2.835], [2.005, 8.019, 2.835], [-2.005, 4.01, 2.835], [-6.015, 8.019, 2.835], [-10.024, 4.01, 2.835], [2.005, 4.01, 2.835], [0.0, 4.01, 4.253], [0.0, 8.019, 4.253], [-8.019, 8.019, 4.253], [0.0, 0.0, 4.253], [-4.01, 4.01, 4.253], [-4.01, 8.019, 4.253], [-8.019, 4.01, 4.253], [-0.052, 6.011, 5.661], [-4.066, 2.005, 5.658], [-8.008, 10.007, 5.655], [-0.02, 2.003, 5.676], [-4.009, 6.045, 5.685], [-4.005, 10.006, 5.684], [-7.979, 6.02, 5.67], [1.983, 5.933, 6.998], [-10.0, 5.991, 7.035], [-2.073, 2.019, 7.053], [-6.012, 9.965, 7.095], [-5.987, 6.061, 7.144], [-2.035, 6.12, 7.147], [-2.022, 9.995, 7.151], [1.829, 7.934, 8.338], [-2.067, 4.06, 8.442], [-6.023, 4.021, 8.491], [-10.026, 3.98, 8.428], [-9.978, 7.973, 8.471], [-5.982, 8.037, 8.658], [-2.04, 8.079, 8.737], [-0.14, 0.097, 9.568], [-0.01, 3.99, 9.758], [-8.054, 4.068, 9.921], [-4.045, 3.985, 9.973], [-8.052, 8.142, 10.02], [0.061, 7.911, 10.113], [-4.052, 8.22, 10.303], [-0.368, 1.972, 11.048], [-2.936, 1.987, 11.169], [-8.302, 10.287, 11.226], [-0.068, 5.768, 11.417], [-6.799, 2.378, 11.503], [-7.978, 5.994, 11.461], [-3.954, 5.946, 11.45], [-6.066, 7.31, 11.543], [-5.907, 11.228, 12.113], [-4.713, 2.837, 12.454], [1.895, 6.581, 12.573], [-4.558, 9.158, 12.571], [-8.754, 8.252, 12.588], [-2.034, 5.309, 12.73], [0.31, 8.54, 12.806], [-6.433, 4.639, 12.755], [-11.395, 5.06, 12.898], [-2.502, 2.621, 13.552], [-8.871, 5.281, 13.514], [-6.638, 8.432, 13.501], [-4.997, 6.57, 13.556], [-2.167, 9.202, 13.585], [-7.831, 10.5, 13.57], [0.345, 5.055, 13.647], [-1.502, 0.501, 13.689], [-4.068, 4.522, 13.77], [-10.446, 7.004, 13.751], [-1.135, 7.058, 13.802], [-7.792, 3.018, 13.767], [2.379, 5.58, 14.625], [-3.879, 8.174, 14.644], [-4.293, 1.726, 14.686], [-1.371, 4.148, 14.709], [-6.937, 5.759, 14.673], [-10.525, 4.042, 14.697], [-5.568, 10.011, 14.804], [0.871, 7.363, 14.888], [-5.826, 3.451, 14.876], [-0.298, 2.151, 14.877], [-8.462, 7.467, 14.891], [-2.898, 6.103, 14.957], [-3.352, 3.732, 15.804], [-5.987, 7.722, 15.635], [3.384, 7.752, 15.682], [-1.58, 8.116, 15.812], [-8.277, 4.101, 15.73], [1.073, 4.077, 15.801], [-2.435, 1.461, 16.04], [-5.086, 5.489, 16.063], [-7.741, 9.504, 16.042], [-0.689, 5.836, 16.103], [-3.341, 9.87, 16.066], [-10.052, 5.83, 16.033], [-1.116, 3.515, 16.95], [-3.783, 7.549, 16.906], [-6.432, 11.517, 16.923], [-4.843, 2.151, 16.922], [-7.497, 6.16, 16.898], [1.868, 6.154, 16.878], [0.306, 7.824, 17.125], [-6.4, 3.847, 17.112], [-9.061, 7.844, 17.106], [-0.136, 1.471, 17.08], [-2.825, 5.496, 17.168], [-5.471, 9.461, 17.068], [-2.896, 2.624, 18.044], [-5.561, 6.651, 18.015], [-8.235, 10.653, 17.999], [-2.47, 9.024, 18.036], [-9.142, 5.009, 18.002], [0.221, 5.016, 18.042], [2.238, 8.337, 18.211], [-4.467, 4.317, 18.232], [-7.124, 8.333, 18.207], [-1.497, 6.977, 18.239], [-8.188, 2.954, 18.205], [1.163, 2.959, 18.197], [-1.906, 4.64, 19.085], [-4.59, 8.65, 19.045], [-11.272, 4.642, 19.037], [-0.177, 9.01, 19.085], [-6.86, 5.007, 19.079], [-9.539, 9.018, 19.061], [-1.022, 2.361, 19.423], [-3.703, 6.37, 19.412], [-6.369, 10.38, 19.381], [0.717, 6.753, 19.457], [-5.977, 2.731, 19.452], [-8.658, 6.742, 19.41], [0.316, 4.426, 20.282], [-2.365, 8.419, 20.268], [-9.052, 4.408, 20.241], [-3.436, 3.042, 20.271], [-6.11, 7.061, 20.243], [3.254, 7.057, 20.226], [1.698, 8.732, 20.468], [-4.99, 4.713, 20.463], [-7.671, 8.738, 20.441], [-10.787, 6.38, 20.45], [-1.402, 6.378, 20.482], [-4.072, 10.385, 20.458], [-1.478, 3.546, 21.372], [-4.157, 7.558, 21.357], [-6.842, 11.559, 21.327], [-5.068, 1.87, 21.396], [-7.753, 5.908, 21.354], [1.635, 5.924, 21.401], [-0.381, 1.2, 21.598], [-3.048, 5.21, 21.586], [-5.715, 9.225, 21.547], [-0.077, 7.868, 21.601], [-6.794, 3.871, 21.589], [-9.465, 7.867, 21.564], [-0.461, 5.564, 22.434], [-3.176, 9.547, 22.423], [-9.869, 5.53, 22.382], [-2.776, 1.894, 22.427], [-5.459, 5.913, 22.365], [-8.138, 9.904, 22.368], [0.38, 3.26, 22.759], [-2.276, 7.289, 22.716], [-8.975, 3.253, 22.685], [2.122, 7.653, 22.849], [-4.584, 3.611, 22.779], [-7.222, 7.651, 22.736]]}}, {"contact_face": "(001)", "contact_strains_percent": [6.0, -3.1], "area_angstrom2": 112.5, "formula": "As53Ga57Ni108Si48", "electron_barrier_eV": 0.68, "hole_barrier_eV": 0.54, "interface_energy_J_per_m2": 1.66, "rough_electron_barriers_at_the_semiconductors_upper_and_lower_faces_from_the_field_in_its_middle_eV": [0.8, 0.56], "k_mesh": [4, 2, 1], "largest_force_eV_per_angstrom": 0.072, "relaxation_settled": true, "thickest_mixed_layer_angstrom": 0.0, "contact_atoms": 156, "contact_atoms_over_3.6_angstrom_from_the_semiconductors": 107, "structure_from_the_learned_potential": {"lattice_angstrom": [[4.01, 8.019, 0.0], [-12.029, 4.01, 0.0], [-5.526, -0.688, 36.701]], "species": ["Si", "Si", "Si", "Si", "Si", "Si", "Ni", "Ni", "Ni", "Ni", "Ni", "Ni", "Ni", "Ni", "Ni", "Ni", "Ni", "Ni", "Si", "Si", "Si", "Si", "Si", "Si", "Ni", "Ni", "Ni", "Ni", "Ni", "Ni", "Ni", "Ni", "Ni", "Ni", "Ni", "Ni", "Ga", "Ga", "Ga", "Ga", "Ga", "Ga", "Ga", "As", "Ga", "As", "As", "As", "As", "As", "As", "Ga", "Ga", "Ga", "Ga", "Ga", "Ga", "Ga", "As", "As", "As", "As", "As", "As", "As", "Ga", "Ga", "Ga", "Ga", "Ga", "Ga", "Ga", "As", "As", "As", "As", "As", "As", "As", "Ga", "Ga", "Ga", "Ga", "Ga", "Ga", "Ga", "As", "As", "As", "As", "As", "As", "As", "Ga", "Ga", "Ga", "Ga", "Ga", "Ga", "Ga", "As", "As", "As", "As", "As", "As", "As", "Ga", "Ga", "Ga", "Ga", "Ga", "Ga", "Ga", "As", "As", "As", "As", "As", "As", "As", "Ga", "Ga", "Ga", "Ga", "Ga", "Ga", "Ga", "As", "As", "As", "As", "As", "As", "As", "Ga", "Ga", "Ga", "Ga", "As", "Ga", "Ga", "Ga", "As", "As", "As", "Ni", "Ni", "Ni", "Ni", "Ni", "Ni", "Ni", "Ni", "Ni", "Ni", "Ni", "Ni", "Si", "Si", "Si", "Si", "Si", "Si", "Ni", "Ni", "Ni", "Ni", "Ni", "Ni", "Ni", "Ni", "Ni", "Ni", "Ni", "Ni", "Si", "Si", "Si", "Si", "Si", "Si", "Ni", "Ni", "Ni", "Ni", "Ni", "Ni", "Ni", "Ni", "Ni", "Ni", "Ni", "Ni", "Si", "Si", "Si", "Si", "Si", "Si", "Ni", "Ni", "Ni", "Ni", "Ni", "Ni", "Ni", "Ni", "Ni", "Ni", "Ni", "Ni", "Si", "Si", "Si", "Si", "Si", "Si", "Ni", "Ni", "Ni", "Ni", "Ni", "Ni", "Ni", "Ni", "Ni", "Ni", "Ni", "Ni", "Si", "Si", "Si", "Si", "Si", "Si", "Ni", "Ni", "Ni", "Ni", "Ni", "Ni", "Ni", "Ni", "Ni", "Ni", "Ni", "Ni", "Si", "Si", "Si", "Si", "Si", "Si", "Ni", "Ni", "Ni", "Ni", "Ni", "Ni", "Ni", "Ni", "Ni", "Ni", "Ni", "Ni"], "cartesian_positions_angstrom": [[-3.496, 3.383, -13.616], [-0.196, 5.432, -13.556], [-2.791, 9.393, -13.56], [-6.156, 7.398, -13.575], [3.207, 7.378, -13.493], [-9.47, 5.349, -13.515], [-7.51, 9.262, -13.272], [-4.749, 5.297, -13.28], [-2.116, 1.229, -13.213], [-1.547, 7.297, -13.236], [1.224, 3.204, -13.161], [-8.095, 3.263, -13.111], [-4.738, 8.875, -12.459], [-2.202, 4.898, -12.42], [-8.123, 6.904, -12.43], [-5.427, 2.841, -12.415], [1.25, 6.853, -12.322], [-11.4, 4.842, -12.328], [-6.71, 4.869, -12.097], [-6.144, 10.795, -12.095], [-0.097, 8.744, -12.07], [-9.445, 8.785, -11.994], [-3.456, 6.778, -11.92], [-0.752, 2.687, -11.871], [0.179, 4.7, -11.433], [-3.093, 2.707, -11.434], [-5.69, 6.8, -11.41], [-8.372, 10.707, -11.31], [-2.406, 8.778, -11.281], [-9.009, 4.758, -11.237], [-6.824, 8.823, -10.929], [-4.519, 4.729, -10.896], [-0.958, 6.83, -10.871], [-1.592, 0.697, -10.864], [-10.264, 6.901, -10.736], [-7.032, 3.241, -10.568], [-4.492, 9.324, -10.192], [-2.162, 4.967, -10.119], [-7.952, 6.645, -10.115], [1.353, 6.271, -9.985], [-4.984, 2.233, -9.893], [-11.38, 4.962, -9.908], [-2.473, 2.162, -9.259], [-8.91, 3.624, -9.205], [-7.151, 10.396, -9.197], [-1.845, 7.924, -8.931], [-5.691, 4.394, -8.765], [1.874, 4.113, -8.716], [-6.226, 7.895, -8.694], [1.87, 7.991, -8.368], [-1.937, 4.043, -7.969], [-3.891, 7.989, -7.336], [-12.003, 3.933, -7.252], [-8.202, 8.084, -7.126], [-7.704, 4.099, -7.151], [-0.175, 8.019, -7.074], [0.208, 3.961, -6.952], [-4.098, 4.029, -6.927], [0.05, 1.9, -5.689], [0.009, 6.017, -5.642], [-8.025, 6.049, -5.716], [-8.029, 10.04, -5.668], [-4.055, 1.977, -5.63], [-4.033, 6.108, -5.679], [-3.957, 10.02, -5.816], [-6.015, 10.024, -4.253], [-10.024, 6.015, -4.253], [-6.015, 2.005, -4.253], [-6.015, 6.015, -4.253], [2.005, 6.015, -4.253], [-2.005, 2.005, -4.253], [-2.005, 6.015, -4.253], [-10.024, 4.01, -2.835], [2.005, 4.01, -2.835], [-6.015, 4.01, -2.835], [-6.015, 8.019, -2.835], [2.005, 8.019, -2.835], [-2.005, 4.01, -2.835], [-2.005, 8.019, -2.835], [-4.01, 8.019, -1.418], [-8.019, 4.01, -1.418], [0.0, 8.019, -1.418], [-4.01, 4.01, -1.418], [-8.019, 8.019, -1.418], [0.0, 0.0, -1.418], [0.0, 4.01, -1.418], [-4.01, 10.024, 0.0], [-8.019, 6.015, 0.0], [-4.01, 2.005, 0.0], [-4.01, 6.015, 0.0], [-8.019, 10.024, 0.0], [0.0, 2.005, 0.0], [0.0, 6.015, 0.0], [-2.005, 6.015, 1.418], [-6.015, 2.005, 1.418], [2.005, 6.015, 1.418], [-2.005, 2.005, 1.418], [-6.015, 6.015, 1.418], [-6.015, 10.024, 1.418], [-10.024, 6.015, 1.418], [-2.005, 8.019, 2.835], [-6.015, 4.01, 2.835], [2.005, 8.019, 2.835], [-2.005, 4.01, 2.835], [-6.015, 8.019, 2.835], [-10.024, 4.01, 2.835], [2.005, 4.01, 2.835], [0.0, 4.01, 4.253], [0.0, 8.019, 4.253], [-8.019, 8.019, 4.253], [0.0, 0.0, 4.253], [-4.01, 4.01, 4.253], [-4.01, 8.019, 4.253], [-8.019, 4.01, 4.253], [0.019, 6.027, 5.621], [-4.057, 2.001, 5.721], [-8.042, 10.029, 5.632], [0.006, 2.001, 5.631], [-4.036, 6.004, 5.752], [-3.974, 10.05, 5.702], [-7.954, 5.985, 5.688], [-6.034, 10.078, 7.01], [-9.993, 5.925, 7.013], [-1.936, 5.941, 7.047], [1.985, 6.125, 7.056], [-1.993, 1.968, 7.043], [-6.042, 2.161, 7.26], [-6.031, 5.995, 7.284], [1.911, 4.016, 8.244], [-1.853, 7.964, 8.432], [-6.23, 8.15, 8.483], [-1.888, 3.908, 8.479], [-10.245, 3.956, 8.481], [2.178, 8.102, 8.588], [-6.019, 4.098, 8.914], [-8.34, 8.549, 9.73], [0.155, 3.524, 9.82], [0.094, 8.42, 9.841], [-8.285, 3.725, 9.87], [-3.188, 6.763, 10.127], [0.03, 0.192, 10.399], [-3.035, 4.059, 10.619], [-5.365, 8.077, 10.747], [0.49, 5.964, 10.837], [-2.142, 9.867, 10.912], [-8.768, 6.074, 10.868], [-5.279, 3.992, 11.466], [1.686, 8.044, 11.564], [0.936, 2.105, 11.601], [-4.351, 10.153, 11.69], [-1.742, 6.077, 11.803], [-7.72, 8.011, 11.854], [2.844, 5.942, 11.87], [-3.912, 1.907, 11.906], [-9.816, 4.046, 12.045], [-3.179, 8.044, 12.106], [-0.49, 4.038, 12.124], [-6.522, 6.006, 12.164], [-1.559, 2.033, 12.56], [-6.902, 10.086, 12.606], [-4.301, 6.014, 12.778], [1.782, 4.071, 12.765], [-7.558, 4.054, 12.77], [-0.936, 8.034, 12.877], [-0.181, 0.121, 12.903], [-2.962, 4.1, 13.001], [-5.562, 8.222, 13.111], [0.473, 6.186, 13.125], [-6.23, 2.144, 13.2], [-8.968, 6.188, 13.171], [1.056, 8.604, 13.909], [-5.588, 4.496, 13.966], [0.338, 2.56, 13.961], [-5.031, 10.625, 13.999], [-2.449, 6.632, 14.084], [-8.384, 8.67, 14.059], [2.432, 6.729, 14.155], [-4.254, 2.63, 14.254], [-10.365, 4.708, 14.236], [-1.052, 4.768, 14.24], [-7.024, 6.778, 14.27], [-3.686, 8.752, 14.323], [-4.812, 6.714, 15.042], [1.23, 4.732, 15.016], [-8.064, 4.743, 15.009], [-1.394, 8.755, 15.091], [-2.035, 2.73, 14.937], [-7.395, 10.769, 14.979], [-3.403, 4.717, 15.474], [-9.438, 6.75, 15.506], [-6.763, 2.723, 15.542], [-0.094, 6.744, 15.472], [-0.747, 0.709, 15.418], [-6.086, 8.76, 15.512], [-2.296, 6.678, 16.339], [-8.33, 8.708, 16.309], [-5.656, 4.701, 16.253], [1.019, 8.713, 16.206], [0.34, 2.687, 16.236], [-4.994, 10.725, 16.272], [-0.989, 4.583, 16.54], [-6.994, 6.595, 16.554], [-4.296, 2.587, 16.571], [2.352, 6.599, 16.486], [-10.354, 4.592, 16.527], [-3.636, 8.569, 16.584], [-4.27, 6.188, 17.438], [1.723, 4.192, 17.41], [-7.612, 4.2, 17.416], [-0.901, 8.188, 17.46], [-1.632, 2.196, 17.377], [-6.962, 10.227, 17.413], [-2.938, 4.097, 17.726], [-8.956, 6.082, 17.696], [-6.255, 2.06, 17.741], [0.409, 6.086, 17.685], [-0.292, 0.086, 17.66], [-5.612, 8.089, 17.708], [-1.827, 6.035, 18.525], [-7.847, 8.045, 18.481], [-5.188, 4.035, 18.47], [1.505, 8.061, 18.448], [0.817, 2.024, 18.444], [-4.505, 10.044, 18.455], [-0.508, 4.024, 18.938], [-6.51, 6.044, 18.955], [-3.868, 2.028, 18.997], [2.828, 6.041, 18.919], [-9.852, 4.037, 18.921], [-3.167, 8.043, 18.982], [-4.274, 6.081, 19.733], [1.74, 4.074, 19.699], [-7.598, 4.076, 19.686], [-0.935, 8.081, 19.759], [-1.599, 2.059, 19.681], [-6.942, 10.087, 19.696], [-2.96, 4.186, 20.023], [-8.949, 6.191, 19.978], [-6.292, 2.182, 20.044], [0.431, 6.193, 19.982], [-0.268, 0.159, 19.971], [-5.596, 8.188, 19.999], [-2.329, 6.574, 20.915], [-8.335, 8.599, 20.854], [-5.644, 4.567, 20.871], [1.044, 8.574, 20.88], [0.369, 2.562, 20.844], [-4.964, 10.584, 20.824], [-0.97, 4.689, 21.138], [-6.997, 6.705, 21.166], [-4.332, 2.676, 21.234], [2.375, 6.693, 21.21], [-10.326, 4.685, 21.132], [-3.654, 8.699, 21.209], [-4.76, 6.721, 21.954], [1.274, 4.74, 21.902], [-8.065, 4.72, 21.878], [-1.407, 8.723, 21.962], [-2.068, 2.72, 21.884], [-7.401, 10.747, 21.894], [-3.447, 4.695, 22.448], [-9.418, 6.732, 22.366], [-6.721, 2.71, 22.498], [-0.064, 6.721, 22.39], [-0.725, 0.706, 22.389], [-6.076, 8.73, 22.385]]}, "structure_relaxed_in_r2scan": {"lattice_angstrom": [[4.01, 8.019, 0.0], [-12.029, 4.01, 0.0], [-5.528, -0.665, 36.711]], "species": ["Si", "Si", "Si", "Si", "Si", "Si", "Ni", "Ni", "Ni", "Ni", "Ni", "Ni", "Ni", "Ni", "Ni", "Ni", "Ni", "Ni", "Si", "Si", "Si", "Si", "Si", "Si", "Ni", "Ni", "Ni", "Ni", "Ni", "Ni", "Ni", "Ni", "Ni", "Ni", "Ni", "Ni", "Ga", "Ga", "Ga", "Ga", "Ga", "Ga", "Ga", "As", "Ga", "As", "As", "As", "As", "As", "As", "Ga", "Ga", "Ga", "Ga", "Ga", "Ga", "Ga", "As", "As", "As", "As", "As", "As", "As", "Ga", "Ga", "Ga", "Ga", "Ga", "Ga", "Ga", "As", "As", "As", "As", "As", "As", "As", "Ga", "Ga", "Ga", "Ga", "Ga", "Ga", "Ga", "As", "As", "As", "As", "As", "As", "As", "Ga", "Ga", "Ga", "Ga", "Ga", "Ga", "Ga", "As", "As", "As", "As", "As", "As", "As", "Ga", "Ga", "Ga", "Ga", "Ga", "Ga", "Ga", "As", "As", "As", "As", "As", "As", "As", "Ga", "Ga", "Ga", "Ga", "Ga", "Ga", "Ga", "As", "As", "As", "As", "As", "As", "As", "Ga", "Ga", "Ga", "Ga", "As", "Ga", "Ga", "Ga", "As", "As", "As", "Ni", "Ni", "Ni", "Ni", "Ni", "Ni", "Ni", "Ni", "Ni", "Ni", "Ni", "Ni", "Si", "Si", "Si", "Si", "Si", "Si", "Ni", "Ni", "Ni", "Ni", "Ni", "Ni", "Ni", "Ni", "Ni", "Ni", "Ni", "Ni", "Si", "Si", "Si", "Si", "Si", "Si", "Ni", "Ni", "Ni", "Ni", "Ni", "Ni", "Ni", "Ni", "Ni", "Ni", "Ni", "Ni", "Si", "Si", "Si", "Si", "Si", "Si", "Ni", "Ni", "Ni", "Ni", "Ni", "Ni", "Ni", "Ni", "Ni", "Ni", "Ni", "Ni", "Si", "Si", "Si", "Si", "Si", "Si", "Ni", "Ni", "Ni", "Ni", "Ni", "Ni", "Ni", "Ni", "Ni", "Ni", "Ni", "Ni", "Si", "Si", "Si", "Si", "Si", "Si", "Ni", "Ni", "Ni", "Ni", "Ni", "Ni", "Ni", "Ni", "Ni", "Ni", "Ni", "Ni", "Si", "Si", "Si", "Si", "Si", "Si", "Ni", "Ni", "Ni", "Ni", "Ni", "Ni", "Ni", "Ni", "Ni", "Ni", "Ni", "Ni"], "cartesian_positions_angstrom": [[-3.481, 3.362, -13.627], [-0.192, 5.427, -13.566], [-2.804, 9.399, -13.582], [-6.174, 7.403, -13.634], [3.194, 7.37, -13.531], [-9.489, 5.358, -13.559], [-7.499, 9.242, -13.267], [-4.72, 5.245, -13.29], [-2.096, 1.216, -13.21], [-1.531, 7.277, -13.232], [1.232, 3.187, -13.141], [-8.09, 3.262, -13.116], [-4.767, 8.894, -12.486], [-2.192, 4.874, -12.421], [-8.144, 6.883, -12.46], [-5.42, 2.83, -12.416], [1.259, 6.837, -12.326], [-11.406, 4.834, -12.348], [-6.68, 4.836, -12.088], [-6.143, 10.779, -12.098], [-0.077, 8.716, -12.068], [-9.434, 8.764, -11.996], [-3.454, 6.761, -11.96], [-0.77, 2.703, -11.905], [0.188, 4.698, -11.437], [-3.106, 2.695, -11.422], [-5.705, 6.806, -11.507], [-8.379, 10.704, -11.34], [-2.422, 8.769, -11.32], [-9.005, 4.752, -11.258], [-6.812, 8.828, -10.905], [-4.508, 4.757, -10.892], [-0.939, 6.846, -10.862], [-1.574, 0.718, -10.866], [-10.195, 6.918, -10.682], [-7.046, 3.252, -10.535], [-4.486, 9.304, -10.211], [-2.138, 4.972, -10.118], [-7.875, 6.643, -10.15], [1.362, 6.29, -9.968], [-4.998, 2.266, -9.9], [-11.392, 4.993, -9.94], [-2.462, 2.154, -9.242], [-8.922, 3.621, -9.215], [-7.175, 10.416, -9.213], [-1.833, 7.963, -8.94], [-5.71, 4.457, -8.729], [1.901, 4.155, -8.694], [-6.284, 7.927, -8.644], [1.85, 7.995, -8.324], [-1.945, 4.056, -7.961], [-3.892, 8.004, -7.345], [-12.015, 3.944, -7.228], [-8.209, 8.086, -7.081], [-7.7, 4.098, -7.149], [-0.199, 8.016, -7.051], [0.21, 3.967, -6.964], [-4.11, 4.02, -6.932], [0.048, 1.908, -5.686], [0.01, 6.012, -5.624], [-8.031, 6.046, -5.693], [-8.028, 10.048, -5.646], [-4.049, 1.981, -5.619], [-4.024, 6.111, -5.683], [-3.968, 10.027, -5.803], [-6.015, 10.024, -4.253], [-10.024, 6.015, -4.253], [-6.015, 2.005, -4.253], [-6.015, 6.015, -4.253], [2.005, 6.015, -4.253], [-2.005, 2.005, -4.253], [-2.005, 6.015, -4.253], [-10.024, 4.01, -2.835], [2.005, 4.01, -2.835], [-6.015, 4.01, -2.835], [-6.015, 8.019, -2.835], [2.005, 8.019, -2.835], [-2.005, 4.01, -2.835], [-2.005, 8.019, -2.835], [-4.01, 8.019, -1.418], [-8.019, 4.01, -1.418], [0.0, 8.019, -1.418], [-4.01, 4.01, -1.418], [-8.019, 8.019, -1.418], [0.0, 0.0, -1.418], [0.0, 4.01, -1.418], [-4.01, 10.024, 0.0], [-8.019, 6.015, 0.0], [-4.01, 2.005, 0.0], [-4.01, 6.015, 0.0], [-8.019, 10.024, 0.0], [0.0, 2.005, 0.0], [0.0, 6.015, 0.0], [-2.005, 6.015, 1.418], [-6.015, 2.005, 1.418], [2.005, 6.015, 1.418], [-2.005, 2.005, 1.418], [-6.015, 6.015, 1.418], [-6.015, 10.024, 1.418], [-10.024, 6.015, 1.418], [-2.005, 8.019, 2.835], [-6.015, 4.01, 2.835], [2.005, 8.019, 2.835], [-2.005, 4.01, 2.835], [-6.015, 8.019, 2.835], [-10.024, 4.01, 2.835], [2.005, 4.01, 2.835], [0.0, 4.01, 4.253], [0.0, 8.019, 4.253], [-8.019, 8.019, 4.253], [0.0, 0.0, 4.253], [-4.01, 4.01, 4.253], [-4.01, 8.019, 4.253], [-8.019, 4.01, 4.253], [-0.002, 6.024, 5.612], [-4.067, 2.005, 5.706], [-8.041, 10.024, 5.626], [0.006, 2.004, 5.622], [-4.039, 6.008, 5.746], [-3.979, 10.05, 5.7], [-7.956, 5.987, 5.68], [-6.038, 10.07, 7.016], [-9.998, 5.92, 7.008], [-1.948, 5.938, 7.062], [1.972, 6.112, 7.029], [-2.002, 1.971, 7.021], [-6.047, 2.166, 7.266], [-6.04, 5.998, 7.279], [1.893, 4.015, 8.217], [-1.826, 7.973, 8.432], [-6.25, 8.149, 8.5], [-1.899, 3.894, 8.482], [-10.269, 3.958, 8.47], [2.182, 8.091, 8.524], [-6.03, 4.101, 8.916], [-8.383, 8.585, 9.718], [0.153, 3.488, 9.811], [0.13, 8.421, 9.837], [-8.303, 3.726, 9.855], [-3.177, 6.774, 10.135], [0.008, 0.22, 10.374], [-3.065, 4.046, 10.616], [-5.372, 8.016, 10.77], [0.482, 5.962, 10.826], [-2.178, 9.879, 10.873], [-8.779, 6.064, 10.86], [-5.305, 4.029, 11.469], [1.648, 8.055, 11.635], [0.942, 2.107, 11.584], [-4.376, 10.141, 11.676], [-1.728, 6.092, 11.803], [-7.738, 8.022, 11.818], [2.846, 5.96, 11.87], [-3.929, 1.919, 11.911], [-9.805, 4.051, 12.065], [-3.194, 8.042, 12.146], [-0.484, 4.031, 12.135], [-6.527, 6.042, 12.21], [-1.567, 2.034, 12.605], [-6.9, 10.092, 12.605], [-4.306, 6.0, 12.771], [1.798, 4.06, 12.745], [-7.546, 4.051, 12.769], [-0.915, 8.019, 12.845], [-0.184, 0.119, 12.905], [-2.975, 4.099, 13.003], [-5.583, 8.251, 13.131], [0.491, 6.171, 13.131], [-6.222, 2.141, 13.177], [-8.969, 6.18, 13.177], [1.045, 8.616, 13.934], [-5.583, 4.484, 13.965], [0.363, 2.541, 13.947], [-5.007, 10.631, 13.989], [-2.468, 6.611, 14.073], [-8.372, 8.697, 14.036], [2.421, 6.755, 14.171], [-4.265, 2.645, 14.278], [-10.363, 4.712, 14.25], [-1.061, 4.792, 14.234], [-7.055, 6.816, 14.3], [-3.696, 8.766, 14.34], [-4.825, 6.693, 15.006], [1.246, 4.712, 14.984], [-8.039, 4.727, 14.99], [-1.383, 8.73, 15.037], [-2.011, 2.732, 14.911], [-7.379, 10.766, 14.947], [-3.389, 4.704, 15.504], [-9.4, 6.742, 15.534], [-6.731, 2.704, 15.57], [-0.072, 6.729, 15.505], [-0.72, 0.706, 15.436], [-6.059, 8.76, 15.546], [-2.306, 6.697, 16.312], [-8.335, 8.722, 16.284], [-5.667, 4.71, 16.232], [1.021, 8.718, 16.199], [0.333, 2.71, 16.205], [-4.996, 10.749, 16.25], [-0.976, 4.582, 16.533], [-6.972, 6.584, 16.567], [-4.274, 2.574, 16.583], [2.369, 6.593, 16.491], [-10.34, 4.587, 16.533], [-3.617, 8.565, 16.585], [-4.273, 6.176, 17.425], [1.726, 4.178, 17.399], [-7.612, 4.185, 17.414], [-0.901, 8.179, 17.44], [-1.627, 2.187, 17.364], [-6.96, 10.218, 17.405], [-2.912, 4.061, 17.743], [-8.932, 6.05, 17.713], [-6.232, 2.029, 17.76], [0.431, 6.052, 17.703], [-0.271, 0.052, 17.672], [-5.582, 8.054, 17.731], [-1.834, 6.043, 18.479], [-7.851, 8.048, 18.442], [-5.19, 4.038, 18.435], [1.5, 8.061, 18.414], [0.807, 2.028, 18.398], [-4.514, 10.051, 18.42], [-0.524, 4.031, 18.977], [-6.52, 6.044, 18.999], [-3.872, 2.032, 19.041], [2.821, 6.045, 18.954], [-9.856, 4.043, 18.963], [-3.18, 8.048, 19.016], [-4.264, 6.064, 19.716], [1.765, 4.045, 19.672], [-7.578, 4.046, 19.676], [-0.914, 8.052, 19.73], [-1.577, 2.024, 19.654], [-6.919, 10.065, 19.676], [-2.976, 4.188, 20.028], [-8.954, 6.191, 19.99], [-6.292, 2.172, 20.048], [0.424, 6.189, 19.989], [-0.267, 0.147, 19.973], [-5.61, 8.187, 20.012], [-2.315, 6.58, 20.897], [-8.316, 8.602, 20.848], [-5.63, 4.561, 20.871], [1.066, 8.56, 20.87], [0.376, 2.558, 20.822], [-4.947, 10.581, 20.825], [-0.995, 4.715, 21.164], [-7.007, 6.726, 21.194], [-4.344, 2.7, 21.266], [2.374, 6.705, 21.229], [-10.34, 4.713, 21.155], [-3.666, 8.717, 21.23], [-4.738, 6.712, 21.924], [1.291, 4.726, 21.848], [-8.042, 4.719, 21.855], [-1.384, 8.721, 21.922], [-2.05, 2.704, 21.841], [-7.373, 10.742, 21.869], [-3.43, 4.684, 22.483], [-9.409, 6.728, 22.412], [-6.701, 2.709, 22.514], [-0.052, 6.714, 22.423], [-0.714, 0.692, 22.418], [-6.059, 8.723, 22.426]]}}, {"contact_face": "(101)", "contact_strains_percent": [6.6, -4.8], "area_angstrom2": 96.5, "formula": "As51Ga54Ni71Si35", "electron_barrier_eV": 0.79, "hole_barrier_eV": 0.43, "interface_energy_J_per_m2": 1.54, "k_mesh": [4, 4, 1], "largest_force_eV_per_angstrom": 0.078, "relaxation_settled": true, "thickest_mixed_layer_angstrom": 0.2, "contact_atoms": 106, "contact_atoms_over_3.6_angstrom_from_the_semiconductors": 65, "structure_from_the_learned_potential": {"lattice_angstrom": [[4.01, 8.019, 0.0], [-8.019, 8.019, 0.0], [1.459, -4.029, 36.822]], "species": ["Ni", "Ni", "Ni", "Si", "Si", "Si", "Ni", "Ni", "Ni", "Ni", "Ni", "Ni", "Ni", "Ni", "Ni", "Si", "Si", "Si", "Si", "Si", "Si", "Ni", "Ni", "Ni", "Ni", "Ni", "Ni", "Si", "Ni", "Si", "Ni", "Ni", "Si", "Ni", "Ni", "Ni", "As", "Ga", "Ga", "Ga", "Ga", "Ga", "Ga", "As", "As", "As", "As", "As", "As", "Ga", "Ga", "Ga", "Ga", "Ga", "Ga", "As", "As", "As", "As", "As", "As", "Ga", "Ga", "Ga", "Ga", "Ga", "Ga", "As", "As", "As", "As", "As", "As", "Ga", "Ga", "Ga", "Ga", "Ga", "Ga", "As", "As", "As", "As", "As", "As", "Ga", "Ga", "Ga", "Ga", "Ga", "Ga", "As", "As", "As", "As", "As", "As", "Ga", "Ga", "Ga", "Ga", "Ga", "Ga", "As", "As", "As", "As", "As", "As", "Ga", "Ga", "Ga", "Ga", "Ga", "Ga", "As", "As", "As", "As", "As", "As", "Ga", "Ga", "Ga", "Ga", "Ga", "Ga", "As", "As", "As", "As", "As", "As", "Ga", "Ga", "Ga", "Ga", "Ga", "Ga", "As", "Ni", "As", "Ni", "Ni", "Si", "Si", "Ni", "Ni", "Ni", "Ni", "Ni", "Ni", "Si", "Ni", "Ni", "Si", "Si", "Si", "Si", "Si", "Ni", "Ni", "Ni", "Ni", "Ni", "Ni", "Ni", "Ni", "Ni", "Si", "Si", "Si", "Ni", "Ni", "Ni", "Ni", "Ni", "Ni", "Si", "Si", "Si", "Ni", "Ni", "Ni", "Ni", "Ni", "Ni", "Ni", "Ni", "Ni", "Si", "Si", "Si", "Si", "Si", "Si", "Ni", "Ni", "Ni", "Ni", "Ni", "Ni", "Ni", "Ni", "Ni", "Si", "Si", "Si", "Ni", "Ni", "Ni"], "cartesian_positions_angstrom": [[-1.092, 8.98, -17.38], [-3.874, 11.652, -17.365], [1.5, 6.308, -17.341], [-3.555, 4.524, -17.14], [-0.878, 1.878, -17.083], [-6.235, 7.2, -17.066], [-3.907, 6.746, -16.908], [-6.597, 9.405, -16.896], [1.577, 3.882, -16.868], [-1.244, 4.09, -16.853], [-3.707, 9.215, -16.843], [-1.051, 6.587, -16.788], [-1.887, 12.989, -16.617], [3.456, 7.697, -16.567], [0.891, 10.341, -16.48], [-2.009, 10.703, -16.226], [-4.72, 13.421, -16.122], [0.683, 8.045, -16.068], [0.236, 5.2, -15.416], [-5.159, 10.478, -15.453], [-2.48, 7.76, -15.312], [-2.561, 5.464, -15.162], [0.11, 2.861, -15.103], [-5.192, 8.183, -15.047], [-0.331, 11.828, -14.924], [-3.433, 12.0, -14.891], [-0.783, 9.344, -14.83], [-4.817, 5.978, -14.859], [-3.05, 14.5, -14.88], [-7.396, 8.701, -14.813], [2.349, 9.109, -14.708], [1.974, 6.726, -14.739], [-2.066, 3.301, -14.595], [2.079, 4.255, -14.447], [-3.287, 9.588, -14.384], [-0.611, 6.893, -14.245], [-1.871, 11.076, -13.372], [0.685, 8.378, -12.991], [-4.22, 8.024, -12.847], [0.449, 3.776, -12.799], [3.442, 7.98, -12.735], [-4.446, 11.992, -12.688], [-3.6, 4.066, -12.644], [-0.081, 6.022, -11.72], [-4.052, 14.026, -11.377], [-4.003, 6.087, -11.357], [-4.1, 9.977, -11.281], [0.036, 1.899, -11.27], [0.208, 10.038, -11.233], [1.89, 6.032, -10.062], [-1.919, 6.067, -10.027], [-1.971, 10.004, -9.984], [-2.033, 14.038, -9.94], [-6.042, 9.947, -9.809], [-1.884, 2.028, -9.773], [1.954, 4.038, -8.556], [-2.005, 12.014, -8.559], [-1.97, 8.019, -8.538], [1.997, 7.97, -8.505], [-1.972, 4.093, -8.508], [-6.016, 7.957, -8.439], [-4.033, 12.03, -7.142], [-4.005, 4.029, -7.115], [0.007, 8.031, -7.084], [-3.977, 8.002, -7.088], [0.006, 4.035, -7.068], [3.99, 7.97, -7.06], [-0.005, 1.998, -5.681], [0.002, 6.031, -5.656], [0.003, 10.041, -5.682], [-4.005, 6.009, -5.667], [-4.01, 10.028, -5.694], [-4.011, 13.996, -5.661], [-6.015, 6.015, -4.253], [-6.015, 10.024, -4.253], [2.005, 6.015, -4.253], [-2.005, 2.005, -4.253], [-2.005, 6.015, -4.253], [-2.005, 10.024, -4.253], [-6.015, 8.019, -2.835], [2.005, 4.01, -2.835], [2.005, 8.019, -2.835], [-2.005, 4.01, -2.835], [-2.005, 8.019, -2.835], [-2.005, 12.029, -2.835], [-4.01, 4.01, -1.418], [-4.01, 8.019, -1.418], [-4.01, 12.029, -1.418], [0.0, 0.0, -1.418], [0.0, 4.01, -1.418], [0.0, 8.019, -1.418], [-4.01, 6.015, 0.0], [-4.01, 10.024, 0.0], [-4.01, 14.034, 0.0], [0.0, 2.005, 0.0], [0.0, 6.015, 0.0], [0.0, 10.024, 0.0], [-2.005, 2.005, 1.418], [-2.005, 6.015, 1.418], [-2.005, 10.024, 1.418], [-6.015, 6.015, 1.418], [-6.015, 10.024, 1.418], [2.005, 6.015, 1.418], [-2.005, 4.01, 2.835], [-2.005, 8.019, 2.835], [-2.005, 12.029, 2.835], [-6.015, 8.019, 2.835], [2.005, 4.01, 2.835], [2.005, 8.019, 2.835], [0.0, 0.0, 4.253], [0.0, 4.01, 4.253], [0.0, 8.019, 4.253], [-4.01, 4.01, 4.253], [-4.01, 8.019, 4.253], [-4.01, 12.029, 4.253], [0.076, 2.004, 5.714], [-0.011, 6.001, 5.617], [0.01, 10.024, 5.689], [-4.071, 6.027, 5.698], [-4.089, 10.027, 5.668], [-3.956, 14.036, 5.674], [2.008, 5.916, 6.962], [-2.01, 6.027, 7.006], [-2.076, 10.076, 7.006], [-1.944, 2.021, 7.072], [-6.045, 6.114, 7.252], [-5.98, 9.981, 7.287], [2.019, 7.895, 8.327], [-2.21, 8.039, 8.366], [-1.995, 12.027, 8.499], [-1.947, 4.059, 8.496], [-5.947, 12.088, 8.584], [-6.066, 8.072, 8.911], [-0.11, 8.134, 9.434], [-3.975, 4.283, 9.864], [-3.895, 12.48, 10.01], [0.035, 4.021, 9.978], [-3.926, 7.505, 10.132], [3.276, 7.357, 10.339], [0.918, 9.915, 10.782], [-6.933, 8.419, 11.219], [-0.224, 6.679, 11.419], [-4.473, 5.709, 11.646], [-3.306, 14.006, 11.93], [-3.013, 9.298, 11.927], [-5.606, 12.049, 12.062], [-0.436, 11.307, 12.061], [-3.411, 11.497, 12.132], [-0.779, 8.849, 12.093], [2.018, 6.241, 12.102], [2.591, 8.931, 12.188], [0.123, 4.564, 12.259], [0.37, 2.328, 12.138], [-5.228, 9.826, 12.34], [-2.472, 7.068, 12.293], [-5.443, 7.458, 12.675], [-2.731, 4.693, 12.76], [-1.838, 12.694, 13.283], [-4.566, 15.288, 13.508], [0.864, 9.939, 13.428], [0.701, 7.603, 13.701], [-1.968, 10.316, 13.792], [-4.618, 13.002, 13.888], [-1.266, 3.226, 13.82], [-6.96, 8.816, 13.854], [-3.881, 8.56, 14.061], [-4.084, 6.107, 14.069], [1.417, 3.246, 14.08], [-1.224, 5.812, 14.056], [-1.6, 8.064, 14.263], [-4.282, 10.765, 14.329], [1.08, 5.433, 14.348], [-2.668, 14.404, 14.524], [-0.027, 11.698, 14.584], [2.561, 8.96, 14.731], [2.532, 6.658, 15.58], [-0.112, 9.337, 15.458], [-2.734, 12.058, 15.432], [0.108, 2.239, 15.723], [-2.547, 4.948, 15.747], [-5.202, 7.606, 15.741], [-0.284, 4.436, 15.959], [-2.902, 7.161, 15.986], [-5.624, 9.794, 15.94], [-5.388, 12.268, 16.065], [-0.093, 6.928, 15.996], [-2.735, 9.642, 16.04], [-2.18, 2.765, 16.309], [-4.823, 5.416, 16.324], [-7.486, 8.072, 16.277], [1.649, 8.387, 16.731], [-0.976, 11.076, 16.632], [-3.637, 13.739, 16.626], [1.239, 5.543, 17.362], [-1.433, 8.25, 17.399], [-4.123, 10.903, 17.403], [1.089, 3.184, 17.693], [-1.579, 5.885, 17.708], [-4.264, 8.561, 17.693], [0.294, 9.708, 17.994], [-2.361, 12.356, 17.989], [3.018, 7.01, 18.036], [-0.788, 1.487, 18.033], [-3.486, 4.149, 18.05], [-6.159, 6.815, 18.023], [-1.15, 3.707, 18.249], [-3.848, 6.364, 18.244], [-6.523, 9.025, 18.268], [0.388, 7.277, 18.513], [-2.327, 9.957, 18.584], [-4.995, 12.621, 18.604]]}, "structure_relaxed_in_r2scan": {"lattice_angstrom": [[4.01, 8.019, 0.0], [-8.019, 8.019, 0.0], [1.516, -4.104, 36.862]], "species": ["Ni", "Ni", "Ni", "Si", "Si", "Si", "Ni", "Ni", "Ni", "Ni", "Ni", "Ni", "Ni", "Ni", "Ni", "Si", "Si", "Si", "Si", "Si", "Si", "Ni", "Ni", "Ni", "Ni", "Ni", "Ni", "Si", "Ni", "Si", "Ni", "Ni", "Si", "Ni", "Ni", "Ni", "As", "Ga", "Ga", "Ga", "Ga", "Ga", "Ga", "As", "As", "As", "As", "As", "As", "Ga", "Ga", "Ga", "Ga", "Ga", "Ga", "As", "As", "As", "As", "As", "As", "Ga", "Ga", "Ga", "Ga", "Ga", "Ga", "As", "As", "As", "As", "As", "As", "Ga", "Ga", "Ga", "Ga", "Ga", "Ga", "As", "As", "As", "As", "As", "As", "Ga", "Ga", "Ga", "Ga", "Ga", "Ga", "As", "As", "As", "As", "As", "As", "Ga", "Ga", "Ga", "Ga", "Ga", "Ga", "As", "As", "As", "As", "As", "As", "Ga", "Ga", "Ga", "Ga", "Ga", "Ga", "As", "As", "As", "As", "As", "As", "Ga", "Ga", "Ga", "Ga", "Ga", "Ga", "As", "As", "As", "As", "As", "As", "Ga", "Ga", "Ga", "Ga", "Ga", "Ga", "As", "Ni", "As", "Ni", "Ni", "Si", "Si", "Ni", "Ni", "Ni", "Ni", "Ni", "Ni", "Si", "Ni", "Ni", "Si", "Si", "Si", "Si", "Si", "Ni", "Ni", "Ni", "Ni", "Ni", "Ni", "Ni", "Ni", "Ni", "Si", "Si", "Si", "Ni", "Ni", "Ni", "Ni", "Ni", "Ni", "Si", "Si", "Si", "Ni", "Ni", "Ni", "Ni", "Ni", "Ni", "Ni", "Ni", "Ni", "Si", "Si", "Si", "Si", "Si", "Si", "Ni", "Ni", "Ni", "Ni", "Ni", "Ni", "Ni", "Ni", "Ni", "Si", "Si", "Si", "Ni", "Ni", "Ni"], "cartesian_positions_angstrom": [[-1.062, 8.999, -17.386], [-3.842, 11.655, -17.368], [1.541, 6.313, -17.312], [-3.587, 4.521, -17.194], [-0.908, 1.886, -17.145], [-6.292, 7.196, -17.124], [-3.952, 6.742, -16.936], [-6.641, 9.392, -16.908], [1.626, 3.892, -16.883], [-1.241, 4.091, -16.9], [-3.639, 9.228, -16.85], [-0.982, 6.604, -16.836], [-1.865, 13.014, -16.589], [3.472, 7.74, -16.554], [0.932, 10.403, -16.44], [-1.96, 10.727, -16.215], [-4.701, 13.422, -16.113], [0.706, 8.076, -16.071], [0.218, 5.163, -15.431], [-5.172, 10.452, -15.467], [-2.459, 7.749, -15.363], [-2.537, 5.454, -15.268], [0.066, 2.844, -15.132], [-5.201, 8.175, -15.071], [-0.322, 11.854, -14.896], [-3.477, 11.975, -14.898], [-0.738, 9.361, -14.808], [-4.785, 5.993, -14.848], [-3.035, 14.513, -14.903], [-7.419, 8.699, -14.77], [2.302, 9.123, -14.693], [1.979, 6.713, -14.747], [-2.076, 3.324, -14.498], [2.056, 4.227, -14.452], [-3.244, 9.575, -14.43], [-0.593, 6.906, -14.339], [-1.899, 11.125, -13.37], [0.694, 8.293, -12.943], [-4.161, 8.05, -12.86], [0.435, 3.804, -12.793], [3.439, 7.978, -12.725], [-4.475, 12.016, -12.663], [-3.582, 4.0, -12.576], [-0.061, 6.025, -11.657], [-4.051, 14.038, -11.343], [-3.985, 6.088, -11.358], [-4.112, 9.987, -11.26], [0.01, 1.912, -11.268], [0.154, 9.966, -11.203], [1.893, 6.03, -10.027], [-1.918, 6.071, -10.007], [-1.997, 9.983, -9.948], [-2.017, 14.042, -9.944], [-6.062, 9.949, -9.803], [-1.908, 2.021, -9.766], [1.956, 4.033, -8.532], [-2.006, 12.017, -8.554], [-1.982, 8.009, -8.503], [2.005, 7.97, -8.48], [-1.985, 4.091, -8.497], [-6.016, 7.954, -8.434], [-4.029, 12.029, -7.134], [-4.012, 4.025, -7.111], [0.008, 8.028, -7.073], [-3.986, 8.0, -7.075], [-0.001, 4.032, -7.066], [3.995, 7.97, -7.052], [-0.005, 1.997, -5.677], [0.001, 6.028, -5.651], [0.001, 10.041, -5.676], [-4.009, 6.005, -5.661], [-4.01, 10.028, -5.688], [-4.01, 13.996, -5.656], [-6.015, 6.015, -4.253], [-6.015, 10.024, -4.253], [2.005, 6.015, -4.253], [-2.005, 2.005, -4.253], [-2.005, 6.015, -4.253], [-2.005, 10.024, -4.253], [-6.015, 8.019, -2.835], [2.005, 4.01, -2.835], [2.005, 8.019, -2.835], [-2.005, 4.01, -2.835], [-2.005, 8.019, -2.835], [-2.005, 12.029, -2.835], [-4.01, 4.01, -1.418], [-4.01, 8.019, -1.418], [-4.01, 12.029, -1.418], [0.0, 0.0, -1.418], [0.0, 4.01, -1.418], [0.0, 8.019, -1.418], [-4.01, 6.015, 0.0], [-4.01, 10.024, 0.0], [-4.01, 14.034, 0.0], [0.0, 2.005, 0.0], [0.0, 6.015, 0.0], [0.0, 10.024, 0.0], [-2.005, 2.005, 1.418], [-2.005, 6.015, 1.418], [-2.005, 10.024, 1.418], [-6.015, 6.015, 1.418], [-6.015, 10.024, 1.418], [2.005, 6.015, 1.418], [-2.005, 4.01, 2.835], [-2.005, 8.019, 2.835], [-2.005, 12.029, 2.835], [-6.015, 8.019, 2.835], [2.005, 4.01, 2.835], [2.005, 8.019, 2.835], [0.0, 0.0, 4.253], [0.0, 4.01, 4.253], [0.0, 8.019, 4.253], [-4.01, 4.01, 4.253], [-4.01, 8.019, 4.253], [-4.01, 12.029, 4.253], [0.078, 2.009, 5.706], [-0.01, 5.999, 5.612], [0.014, 10.026, 5.685], [-4.074, 6.024, 5.69], [-4.082, 10.026, 5.656], [-3.965, 14.034, 5.664], [2.002, 5.901, 6.96], [-2.007, 6.005, 6.994], [-2.071, 10.068, 6.996], [-1.943, 2.027, 7.066], [-6.055, 6.133, 7.238], [-5.973, 9.962, 7.27], [2.038, 7.904, 8.3], [-2.2, 8.017, 8.348], [-2.016, 12.028, 8.469], [-1.956, 4.045, 8.517], [-5.94, 12.071, 8.569], [-6.05, 8.077, 8.895], [-0.092, 8.095, 9.406], [-4.023, 4.334, 9.847], [-3.894, 12.521, 9.998], [0.058, 3.957, 9.978], [-3.907, 7.465, 10.09], [3.324, 7.379, 10.305], [0.885, 9.915, 10.772], [-6.927, 8.477, 11.23], [-0.242, 6.722, 11.434], [-4.479, 5.744, 11.644], [-3.33, 14.044, 11.931], [-3.087, 9.297, 11.884], [-5.621, 12.067, 12.067], [-0.413, 11.358, 12.055], [-3.439, 11.511, 12.101], [-0.822, 8.896, 12.085], [2.025, 6.251, 12.063], [2.571, 8.932, 12.183], [0.12, 4.603, 12.268], [0.334, 2.356, 12.164], [-5.242, 9.874, 12.444], [-2.459, 7.092, 12.32], [-5.425, 7.52, 12.656], [-2.726, 4.756, 12.776], [-1.873, 12.703, 13.246], [-4.63, 15.304, 13.515], [0.845, 9.942, 13.414], [0.675, 7.596, 13.648], [-1.998, 10.317, 13.745], [-4.633, 13.004, 13.883], [-1.298, 3.246, 13.82], [-7.033, 8.842, 13.845], [-3.851, 8.59, 14.079], [-4.161, 6.118, 14.056], [1.424, 3.287, 14.111], [-1.217, 5.853, 14.082], [-1.57, 8.097, 14.286], [-4.252, 10.791, 14.388], [1.086, 5.463, 14.363], [-2.71, 14.44, 14.453], [-0.053, 11.718, 14.548], [2.517, 8.984, 14.74], [2.558, 6.662, 15.593], [-0.071, 9.353, 15.456], [-2.661, 12.086, 15.387], [0.094, 2.239, 15.686], [-2.548, 4.932, 15.684], [-5.215, 7.593, 15.677], [-0.266, 4.436, 15.936], [-2.865, 7.15, 15.94], [-5.61, 9.783, 15.92], [-5.291, 12.29, 16.11], [-0.028, 6.957, 16.027], [-2.66, 9.686, 16.086], [-2.155, 2.799, 16.378], [-4.749, 5.452, 16.381], [-7.45, 8.102, 16.312], [1.689, 8.403, 16.755], [-0.899, 11.125, 16.614], [-3.546, 13.784, 16.563], [1.221, 5.491, 17.389], [-1.485, 8.178, 17.436], [-4.188, 10.813, 17.463], [1.094, 3.131, 17.649], [-1.596, 5.807, 17.659], [-4.275, 8.469, 17.637], [0.224, 9.652, 17.984], [-2.428, 12.283, 17.938], [3.003, 6.936, 18.025], [-0.756, 1.454, 18.066], [-3.471, 4.112, 18.121], [-6.147, 6.784, 18.052], [-1.111, 3.668, 18.33], [-3.818, 6.313, 18.348], [-6.47, 8.996, 18.329], [0.362, 7.235, 18.529], [-2.371, 9.896, 18.629], [-5.013, 12.568, 18.654]]}}], "notes_on_the_results": {"notes": ["the search could add or remove atoms at the chemical potentials given, as if from a reservoir, and the interface energy includes what that gained; had the two crystals been their only source, with pure elements left over, the same cells would give 1.78 J/m², or less if those elements reacted in turn", "the calculated gap is 0.2 to 0.4 eV narrower than the measured one"]}, "run_times": ["structure search with the learned potential PET-MAD, 4 runs (211 to 266 atoms): 1,246 to 2,209 s each on 16 vCPUs (AMD EPYC, Intel Xeon).", "r²SCAN relaxation in our DFT code, 4 runs (211 to 266 atoms): 268 to 352 s each on 60 vCPUs (AMD EPYC, Intel Xeon).", "r²SCAN single point in our DFT code (224 atoms): 672 s on 60 vCPUs (AMD EPYC).", "r²SCAN single point in our DFT code, 3 runs (211 to 266 atoms): 423 to 555 s each on 60 vCPUs (AMD EPYC, Intel Xeon)."]}